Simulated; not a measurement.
{"material": "Ge in Co at 700 K", "family": "solutes at the grain boundaries of liners, plugs and other chip metals", "design": {"metal": "Co", "solute": "Ge", "kelvin": 700}, "subject": "A solute's segregation to high-angle grain boundaries of a metal", "method": "The DFT code: r²SCAN with PAW at 420 eV and Gaussian smearing of 0.2 eV, extrapolated to none, with spin where the host is Co, and a starting spin on solutes that may keep one. One solute lies in a crystal of 96 to 128 atoms, or at one of three high-angle boundaries in a periodic bicrystal of 80 to 112. The learned potential PET-OMat (or PET-MAD, for Ti, and for O and F in Co, Mo and W) picks up to four sites at each, and DFT relaxes them. The boundaries' widths, the harmonic vibrations and the thermal expansion come from such a potential. White and Coghlan's isotherm combines the sites. Each energy is corrected, from DFT's stress, for the strain that the cell would release if the grain could swell or the boundary widen. The boundary's stiffness is the potential's.", "check_against_measurements": {"summary": "No usable free energy of one solute was found measured in any of these metals, so the checks are on others. On fourteen pairs in Cu, Ni, Al, Pt and Nb, the change between two solutes was 0.28 eV off, against 0.46 for predicting no change, and on ten in Fe it was 0.55 against 0.35, mostly since P and S were 1.1 and 0.7 eV too strong, with nearly every large change in the right direction. The measured values were about 0.6 of ours, so the error grows with the strength. Four pairs in hcp metals were checked, which is too few for a verdict. Ca and Y in Mg (−0.37 and −0.25 eV) were near the −0.32 and −0.27 that we derived from single boundaries' profiles (Mouhib 2024, whose own value from the peak is about −0.16, and Robson 2016). Co and Cr in Zr were too strong by 1.2 and 0.5 eV, against tracer diffusion's −0.07 and 0 (Corvalán Moya 2007), and the cause is unchecked. In an as-grown Ru film, which needn't be at equilibrium, one impurity that segregates in our calculation wasn't enriched at the boundaries (Wang and co-workers). Nothing checks the deepest site or the added volume, and the clean boundaries' energies, which the reports print, failed a check against hot metals, by threefold in W and Mo.", "properties": {"free energy of segregation to the boundaries": {"bar": "unchecked", "least_change_taken_as_resolved": "0.7 eV"}}, "failed": {"a clean boundary's energy": "an error in a change of 0.60 in the logarithm, against a bar of 0.30 and 0.50 for predicting no change"}}, "limits": "Three ordered boundaries stand for a polycrystal's. The sites fill independently, so solutes neither attract nor repel one another, beyond their own images 5 to 10 Å away. Whether the solute would dissolve or precipitate isn't tested. A site is set aside if the boundary rebuilds around it and stays so without the solute. In the small cell one grain can slide about 1 Å towards a solute. Such sites are kept, and their number is rough. A solute with no preference comes out near −0.05 eV, since the sites that are counted can make several monolayers. The boundaries in Ti, hcp Co and Au include twins or other boundaries of low energy, since some that are more general rebuild in the potential. r²SCAN in the DFT code gives hcp Co a fault of −75 mJ/m², against a measured 27 (Korner 1983), and magnetises Pd, which is held nonmagnetic here. The causes are unchecked. A solute with spin starts from one state in each cell, and no lower one is sought. In test cells of non-magnetic metals, of which only Cu's had a grain boundary, other starts lowered none by more than 0.13 eV, except Co in Au (0.7 eV). At the twist boundaries of Ti and hcp Co, the k-mesh lacks some of the cell's symmetry along its long axis, which the DFT code may warn of. The effect wasn't measured.", "values": [{"property": "volume that one dissolved atom adds", "value": 2.526, "unit": "Å³"}, {"property": "free energy of segregation to the boundaries", "value": -0.356, "unit": "eV"}, {"property": "segregation energy at the deepest site that was calculated", "value": -0.437, "unit": "eV"}], "free_energy_of_segregation_eV_by_kelvin": {"400": -0.37, "500": -0.365, "600": -0.36, "700": -0.356, "800": -0.354, "900": -0.352}, "report": "Co is fcc here, with a = 3.514 Å and a bulk modulus of 210 GPa, and is ferromagnetic, with 1.95 µB an atom.\nIn the grain, Ge (in place of one Co, 12 neighbours at 2.52 Å and the next at 3.52) changes the volume by +2.53 Å³, or +23% of one Co atom's. The learned potential PET-OMat relaxed that cell, and r²SCAN relaxed it further.\nThe energy to move one Ge from the grain to each site, without vibrations, so that a negative one attracts it. The learned potential PET-OMat picked and first relaxed these sites, and r²SCAN in the DFT code relaxed them further wherever its forces asked for that. A site's number names a place in that clean boundary, and is the same for every solute in this metal. Its count can take in other sites that are nearly alike.\n  Σ5(210) tilt, clean 1.48 J/m² at 0 K:\n    -0.37 eV, counted as 7.2 sites/nm² (in place of one Co, 0.0 Å from site 3, 12 neighbours at 2.59–2.62 Å and the next at 3.51)\n    -0.36 eV, counted as 14.5 sites/nm² (in place of one Co, 0.0 Å from site 1, with like sites only 2.18 Å apart, 10 neighbours at 2.24–2.65 Å and the next at 3.35)\n    -0.23 eV, counted as 7.2 sites/nm² (in place of one Co, 0.0 Å from site 2, 11 neighbours at 2.42–2.63 Å and the next at 3.33)\n    -0.09 eV, counted as 7.2 sites/nm² (interstitial, 11 neighbours at 2.25–2.87 Å and the next at 3.46)\n  Σ5(310) tilt, clean 1.42 J/m² at 0 K:\n    -0.44 eV, counted as 10.2 sites/nm² (in place of one Co, 0.1 Å from site 3, with like sites only 2.21 Å apart, 10 neighbours at 2.27–2.66 Å and the next at 3.35)\n    -0.43 eV, counted as 5.1 sites/nm² (in place of one Co, 0.0 Å from site 1, 10 neighbours at 2.39–2.54 Å and the next at 3.39)\n    -0.20 eV, counted as 10.2 sites/nm² (in place of one Co, 0.0 Å from site 5, 10 neighbours at 2.38–2.53 Å and the next at 2.87)\n  Σ5(100) twist, clean 1.22 J/m² at 0 K:\n    -0.34 eV, counted as 25.9 sites/nm² (in place of one Co, 0.1 Å from site 3, 10 neighbours at 2.36–2.62 Å and the next at 3.32)\n    -0.26 eV, counted as 6.5 sites/nm² (in place of one Co, 0.0 Å from site 5, 12 neighbours at 2.54–2.62 Å and the next at 3.44)\n    +0.06 eV, counted as 19.4 sites/nm² (in place of one Co, 0.0 Å from site 6, with like sites only 2.45 Å apart, 12 neighbours at 2.44–2.61 Å and the next at 3.46)\nTo the three boundaries together, at 700 K and a quarter of a monolayer, the free energy of segregation is -0.36 eV. It would be -0.39 without the vibrations and thermal expansion, which are the learned potential's, on the structures that it relaxed.", "cells": [{"cell": "clean grain", "dft_version": "0.2.0", "k_mesh": [6, 6, 6], "energy_eV": -554207.6411889852, "stress_GPa": [[0.1289, 0.0, -0.0], [0.0, 0.1289, 0.0], [-0.0, 0.0, 0.1289]], "total_site_moment_bohr_magnetons": 210.28, "start_made_by": "the ideal lattice", "start_angstrom": {"symbols": ["Co", "Co", "Co", "Co", "Co", "Co", "Co", "Co", "Co", "Co", "Co", "Co", "Co", "Co", "Co", "Co", "Co", "Co", "Co", "Co", "Co", "Co", "Co", "Co", "Co", "Co", "Co", "Co", "Co", "Co", "Co", "Co", "Co", "Co", "Co", "Co", "Co", "Co", "Co", "Co", "Co", "Co", "Co", "Co", "Co", "Co", "Co", "Co", "Co", "Co", "Co", "Co", "Co", "Co", "Co", "Co", "Co", "Co", "Co", "Co", "Co", "Co", "Co", "Co", "Co", "Co", "Co", "Co", "Co", "Co", "Co", "Co", "Co", "Co", "Co", "Co", "Co", "Co", "Co", "Co", "Co", "Co", "Co", "Co", "Co", "Co", "Co", "Co", "Co", "Co", "Co", "Co", "Co", "Co", "Co", "Co", "Co", "Co", "Co", "Co", "Co", "Co", "Co", "Co", "Co", "Co", "Co", "Co"], "cell": [[10.5414, 0.0, 0.0], [0.0, 10.5414, 0.0], [0.0, 0.0, 10.5414]], "positions": [[0.0, 0.0, 0.0], [0.0, 1.7569, 1.7569], [1.7569, 0.0, 1.7569], [1.7569, 1.7569, 0.0], [0.0, 0.0, 3.5138], [0.0, 1.7569, 5.2707], [1.7569, 0.0, 5.2707], [1.7569, 1.7569, 3.5138], [0.0, 0.0, 7.0276], [0.0, 1.7569, 8.7845], [1.7569, 0.0, 8.7845], [1.7569, 1.7569, 7.0276], [0.0, 3.5138, 0.0], [0.0, 5.2707, 1.7569], [1.7569, 3.5138, 1.7569], [1.7569, 5.2707, 0.0], [0.0, 3.5138, 3.5138], [0.0, 5.2707, 5.2707], [1.7569, 3.5138, 5.2707], [1.7569, 5.2707, 3.5138], [0.0, 3.5138, 7.0276], [0.0, 5.2707, 8.7845], [1.7569, 3.5138, 8.7845], [1.7569, 5.2707, 7.0276], [0.0, 7.0276, 0.0], [0.0, 8.7845, 1.7569], [1.7569, 7.0276, 1.7569], [1.7569, 8.7845, 0.0], [0.0, 7.0276, 3.5138], [0.0, 8.7845, 5.2707], [1.7569, 7.0276, 5.2707], [1.7569, 8.7845, 3.5138], [0.0, 7.0276, 7.0276], [0.0, 8.7845, 8.7845], [1.7569, 7.0276, 8.7845], [1.7569, 8.7845, 7.0276], [3.5138, 0.0, 0.0], [3.5138, 1.7569, 1.7569], [5.2707, 0.0, 1.7569], [5.2707, 1.7569, 0.0], [3.5138, 0.0, 3.5138], [3.5138, 1.7569, 5.2707], [5.2707, 0.0, 5.2707], [5.2707, 1.7569, 3.5138], [3.5138, 0.0, 7.0276], [3.5138, 1.7569, 8.7845], [5.2707, 0.0, 8.7845], [5.2707, 1.7569, 7.0276], [3.5138, 3.5138, 0.0], [3.5138, 5.2707, 1.7569], [5.2707, 3.5138, 1.7569], [5.2707, 5.2707, 0.0], [3.5138, 3.5138, 3.5138], [3.5138, 5.2707, 5.2707], [5.2707, 3.5138, 5.2707], [5.2707, 5.2707, 3.5138], [3.5138, 3.5138, 7.0276], [3.5138, 5.2707, 8.7845], [5.2707, 3.5138, 8.7845], [5.2707, 5.2707, 7.0276], [3.5138, 7.0276, 0.0], [3.5138, 8.7845, 1.7569], [5.2707, 7.0276, 1.7569], [5.2707, 8.7845, 0.0], [3.5138, 7.0276, 3.5138], [3.5138, 8.7845, 5.2707], [5.2707, 7.0276, 5.2707], [5.2707, 8.7845, 3.5138], [3.5138, 7.0276, 7.0276], [3.5138, 8.7845, 8.7845], [5.2707, 7.0276, 8.7845], [5.2707, 8.7845, 7.0276], [7.0276, 0.0, 0.0], [7.0276, 1.7569, 1.7569], [8.7845, 0.0, 1.7569], [8.7845, 1.7569, 0.0], [7.0276, 0.0, 3.5138], [7.0276, 1.7569, 5.2707], [8.7845, 0.0, 5.2707], [8.7845, 1.7569, 3.5138], [7.0276, 0.0, 7.0276], [7.0276, 1.7569, 8.7845], [8.7845, 0.0, 8.7845], [8.7845, 1.7569, 7.0276], [7.0276, 3.5138, 0.0], [7.0276, 5.2707, 1.7569], [8.7845, 3.5138, 1.7569], [8.7845, 5.2707, 0.0], [7.0276, 3.5138, 3.5138], [7.0276, 5.2707, 5.2707], [8.7845, 3.5138, 5.2707], [8.7845, 5.2707, 3.5138], [7.0276, 3.5138, 7.0276], [7.0276, 5.2707, 8.7845], [8.7845, 3.5138, 8.7845], [8.7845, 5.2707, 7.0276], [7.0276, 7.0276, 0.0], [7.0276, 8.7845, 1.7569], [8.7845, 7.0276, 1.7569], [8.7845, 8.7845, 0.0], [7.0276, 7.0276, 3.5138], [7.0276, 8.7845, 5.2707], [8.7845, 7.0276, 5.2707], [8.7845, 8.7845, 3.5138], [7.0276, 7.0276, 7.0276], [7.0276, 8.7845, 8.7845], [8.7845, 7.0276, 8.7845], [8.7845, 8.7845, 7.0276]]}, "relaxed_by_dft_angstrom": {"symbols": ["Co", "Co", "Co", "Co", "Co", "Co", "Co", "Co", "Co", "Co", "Co", "Co", "Co", "Co", "Co", "Co", "Co", "Co", "Co", "Co", "Co", "Co", "Co", "Co", "Co", "Co", "Co", "Co", "Co", "Co", "Co", "Co", "Co", "Co", "Co", "Co", "Co", "Co", "Co", "Co", "Co", "Co", "Co", "Co", "Co", "Co", "Co", "Co", "Co", "Co", "Co", "Co", "Co", "Co", "Co", "Co", "Co", "Co", "Co", "Co", "Co", "Co", "Co", "Co", "Co", "Co", "Co", "Co", "Co", "Co", "Co", "Co", "Co", "Co", "Co", "Co", "Co", "Co", "Co", "Co", "Co", "Co", "Co", "Co", "Co", "Co", "Co", "Co", "Co", "Co", "Co", "Co", "Co", "Co", "Co", "Co", "Co", "Co", "Co", "Co", "Co", "Co", "Co", "Co", "Co", "Co", "Co", "Co"], "cell": [[10.5414, 0.0, 0.0], [0.0, 10.5414, 0.0], [0.0, 0.0, 10.5414]], "positions": [[0.0, 0.0, 0.0], [0.0, 1.7569, 1.7569], [1.7569, 0.0, 1.7569], [1.7569, 1.7569, 0.0], [0.0, 0.0, 3.5138], [0.0, 1.7569, 5.2707], [1.7569, 0.0, 5.2707], [1.7569, 1.7569, 3.5138], [0.0, 0.0, 7.0276], [0.0, 1.7569, 8.7845], [1.7569, 0.0, 8.7845], [1.7569, 1.7569, 7.0276], [0.0, 3.5138, 0.0], [0.0, 5.2707, 1.7569], [1.7569, 3.5138, 1.7569], [1.7569, 5.2707, 0.0], [0.0, 3.5138, 3.5138], [0.0, 5.2707, 5.2707], [1.7569, 3.5138, 5.2707], [1.7569, 5.2707, 3.5138], [0.0, 3.5138, 7.0276], [0.0, 5.2707, 8.7845], [1.7569, 3.5138, 8.7845], [1.7569, 5.2707, 7.0276], [0.0, 7.0276, 0.0], [0.0, 8.7845, 1.7569], [1.7569, 7.0276, 1.7569], [1.7569, 8.7845, 0.0], [0.0, 7.0276, 3.5138], [0.0, 8.7845, 5.2707], [1.7569, 7.0276, 5.2707], [1.7569, 8.7845, 3.5138], [0.0, 7.0276, 7.0276], [0.0, 8.7845, 8.7845], [1.7569, 7.0276, 8.7845], [1.7569, 8.7845, 7.0276], [3.5138, 0.0, 0.0], [3.5138, 1.7569, 1.7569], [5.2707, 0.0, 1.7569], [5.2707, 1.7569, 0.0], [3.5138, 0.0, 3.5138], [3.5138, 1.7569, 5.2707], [5.2707, 0.0, 5.2707], [5.2707, 1.7569, 3.5138], [3.5138, 0.0, 7.0276], [3.5138, 1.7569, 8.7845], [5.2707, 0.0, 8.7845], [5.2707, 1.7569, 7.0276], [3.5138, 3.5138, 0.0], [3.5138, 5.2707, 1.7569], [5.2707, 3.5138, 1.7569], [5.2707, 5.2707, 0.0], [3.5138, 3.5138, 3.5138], [3.5138, 5.2707, 5.2707], [5.2707, 3.5138, 5.2707], [5.2707, 5.2707, 3.5138], [3.5138, 3.5138, 7.0276], [3.5138, 5.2707, 8.7845], [5.2707, 3.5138, 8.7845], [5.2707, 5.2707, 7.0276], [3.5138, 7.0276, 0.0], [3.5138, 8.7845, 1.7569], [5.2707, 7.0276, 1.7569], [5.2707, 8.7845, 0.0], [3.5138, 7.0276, 3.5138], [3.5138, 8.7845, 5.2707], [5.2707, 7.0276, 5.2707], [5.2707, 8.7845, 3.5138], [3.5138, 7.0276, 7.0276], [3.5138, 8.7845, 8.7845], [5.2707, 7.0276, 8.7845], [5.2707, 8.7845, 7.0276], [7.0276, 0.0, 0.0], [7.0276, 1.7569, 1.7569], [8.7845, 0.0, 1.7569], [8.7845, 1.7569, 0.0], [7.0276, 0.0, 3.5138], [7.0276, 1.7569, 5.2707], [8.7845, 0.0, 5.2707], [8.7845, 1.7569, 3.5138], [7.0276, 0.0, 7.0276], [7.0276, 1.7569, 8.7845], [8.7845, 0.0, 8.7845], [8.7845, 1.7569, 7.0276], [7.0276, 3.5138, 0.0], [7.0276, 5.2707, 1.7569], [8.7845, 3.5138, 1.7569], [8.7845, 5.2707, 0.0], [7.0276, 3.5138, 3.5138], [7.0276, 5.2707, 5.2707], [8.7845, 3.5138, 5.2707], [8.7845, 5.2707, 3.5138], [7.0276, 3.5138, 7.0276], [7.0276, 5.2707, 8.7845], [8.7845, 3.5138, 8.7845], [8.7845, 5.2707, 7.0276], [7.0276, 7.0276, 0.0], [7.0276, 8.7845, 1.7569], [8.7845, 7.0276, 1.7569], [8.7845, 8.7845, 0.0], [7.0276, 7.0276, 3.5138], [7.0276, 8.7845, 5.2707], [8.7845, 7.0276, 5.2707], [8.7845, 8.7845, 3.5138], [7.0276, 7.0276, 7.0276], [7.0276, 8.7845, 8.7845], [8.7845, 7.0276, 8.7845], [8.7845, 8.7845, 7.0276]]}}, {"cell": "grain with one Ge", "site": "in place of one Co, 12 neighbours at 2.52 Å and the next at 3.52", "energy_from_the_grain_eV": 0.0, "dft_version": "0.2.0", "k_mesh": [6, 6, 6], "energy_eV": -553378.7616530352, "stress_GPa": [[-0.3237, 0.0, 0.0], [0.0, -0.3237, -0.0], [0.0, -0.0, -0.3237]], "total_site_moment_bohr_magnetons": 207.55, "start_made_by": "relaxation in the learned potential PET-OMat", "start_angstrom": {"symbols": ["Ge", "Co", "Co", "Co", "Co", "Co", "Co", "Co", "Co", "Co", "Co", "Co", "Co", "Co", "Co", "Co", "Co", "Co", "Co", "Co", "Co", "Co", "Co", "Co", "Co", "Co", "Co", "Co", "Co", "Co", "Co", "Co", "Co", "Co", "Co", "Co", "Co", "Co", "Co", "Co", "Co", "Co", "Co", "Co", "Co", "Co", "Co", "Co", "Co", "Co", "Co", "Co", "Co", "Co", "Co", "Co", "Co", "Co", "Co", "Co", "Co", "Co", "Co", "Co", "Co", "Co", "Co", "Co", "Co", "Co", "Co", "Co", "Co", "Co", "Co", "Co", "Co", "Co", "Co", "Co", "Co", "Co", "Co", "Co", "Co", "Co", "Co", "Co", "Co", "Co", "Co", "Co", "Co", "Co", "Co", "Co", "Co", "Co", "Co", "Co", "Co", "Co", "Co", "Co", "Co", "Co", "Co", "Co"], "cell": [[10.5414, 0.0, 0.0], [0.0, 10.5414, 0.0], [0.0, 0.0, 10.5414]], "positions": [[0.001141, 0.002503, 0.005775], [0.001141, 1.793489, 1.796761], [1.792128, 0.002503, 1.796761], [1.792128, 1.793489, 0.005775], [0.001141, 0.002503, 3.524382], [0.001141, 1.759399, 5.276475], [1.758037, 0.002503, 5.276475], [1.761703, 1.763064, 3.522903], [0.001141, 0.002503, 7.028568], [0.001141, 1.793489, 8.756189], [1.792128, 0.002503, 8.756189], [1.761703, 1.763064, 7.030047], [0.001141, 3.52111, 0.005775], [0.001141, 5.273203, 1.762671], [1.761703, 3.519631, 1.766336], [1.758037, 5.273203, 0.005775], [0.001141, 3.513871, 3.517143], [0.001141, 5.273203, 5.276475], [1.75774, 3.519085, 5.276475], [1.75774, 5.273203, 3.522357], [0.001141, 3.513871, 7.035807], [0.001141, 5.273203, 8.790279], [1.761703, 3.519631, 8.786614], [1.75774, 5.273203, 7.030593], [0.001141, 7.025296, 0.005775], [0.001141, 8.752917, 1.796761], [1.761703, 7.026775, 1.766336], [1.792128, 8.752917, 0.005775], [0.001141, 7.032535, 3.517143], [0.001141, 8.787007, 5.276475], [1.75774, 7.027321, 5.276475], [1.761703, 8.783342, 3.522903], [0.001141, 7.032535, 7.035807], [0.001141, 8.752917, 8.756189], [1.761703, 7.026775, 8.786614], [1.761703, 8.783342, 7.030047], [3.519749, 0.002503, 0.005775], [3.518269, 1.763064, 1.766336], [5.271841, 0.002503, 1.762671], [5.271841, 1.759399, 0.005775], [3.51251, 0.002503, 3.517143], [3.517723, 1.759102, 5.276475], [5.271841, 0.002503, 5.276475], [5.271841, 1.759102, 3.522357], [3.51251, 0.002503, 7.035807], [3.518269, 1.763064, 8.786614], [5.271841, 0.002503, 8.790279], [5.271841, 1.759102, 7.030593], [3.51251, 3.513871, 0.005775], [3.517723, 5.273203, 1.762374], [5.271841, 3.519085, 1.762374], [5.271841, 5.273203, 0.005775], [3.517217, 3.518578, 3.52185], [3.515689, 5.273203, 5.276475], [5.271841, 3.51705, 5.276475], [5.271841, 5.273203, 3.520322], [3.517217, 3.518578, 7.0311], [3.517723, 5.273203, 8.790576], [5.271841, 3.519085, 8.790576], [5.271841, 5.273203, 7.032628], [3.51251, 7.032535, 0.005775], [3.518269, 8.783342, 1.766336], [5.271841, 7.027321, 1.762374], [5.271841, 8.787007, 0.005775], [3.517217, 7.027828, 3.52185], [3.517723, 8.787304, 5.276475], [5.271841, 7.029356, 5.276475], [5.271841, 8.787304, 3.522357], [3.517217, 7.027828, 7.0311], [3.518269, 8.783342, 8.786614], [5.271841, 7.027321, 8.790576], [5.271841, 8.787304, 7.030593], [7.023934, 0.002503, 0.005775], [7.025414, 1.763064, 1.766336], [8.751555, 0.002503, 1.796761], [8.751555, 1.793489, 0.005775], [7.031173, 0.002503, 3.517143], [7.025959, 1.759102, 5.276475], [8.785646, 0.002503, 5.276475], [8.78198, 1.763064, 3.522903], [7.031173, 0.002503, 7.035807], [7.025414, 1.763064, 8.786614], [8.751555, 0.002503, 8.756189], [8.78198, 1.763064, 7.030047], [7.031173, 3.513871, 0.005775], [7.025959, 5.273203, 1.762374], [8.78198, 3.519631, 1.766336], [8.785646, 5.273203, 0.005775], [7.026466, 3.518578, 3.52185], [7.027994, 5.273203, 5.276475], [8.785943, 3.519085, 5.276475], [8.785943, 5.273203, 3.522357], [7.026466, 3.518578, 7.0311], [7.025959, 5.273203, 8.790576], [8.78198, 3.519631, 8.786614], [8.785943, 5.273203, 7.030593], [7.031173, 7.032535, 0.005775], [7.025414, 8.783342, 1.766336], [8.78198, 7.026775, 1.766336], [8.751555, 8.752917, 0.005775], [7.026466, 7.027828, 3.52185], [7.025959, 8.787304, 5.276475], [8.785943, 7.027321, 5.276475], [8.78198, 8.783342, 3.522903], [7.026466, 7.027828, 7.0311], [7.025414, 8.783342, 8.786614], [8.78198, 7.026775, 8.786614], [8.78198, 8.783342, 7.030047]]}, "relaxed_by_dft_angstrom": {"symbols": ["Ge", "Co", "Co", "Co", "Co", "Co", "Co", "Co", "Co", "Co", "Co", "Co", "Co", "Co", "Co", "Co", "Co", "Co", "Co", "Co", "Co", "Co", "Co", "Co", "Co", "Co", "Co", "Co", "Co", "Co", "Co", "Co", "Co", "Co", "Co", "Co", "Co", "Co", "Co", "Co", "Co", "Co", "Co", "Co", "Co", "Co", "Co", "Co", "Co", "Co", "Co", "Co", "Co", "Co", "Co", "Co", "Co", "Co", "Co", "Co", "Co", "Co", "Co", "Co", "Co", "Co", "Co", "Co", "Co", "Co", "Co", "Co", "Co", "Co", "Co", "Co", "Co", "Co", "Co", "Co", "Co", "Co", "Co", "Co", "Co", "Co", "Co", "Co", "Co", "Co", "Co", "Co", "Co", "Co", "Co", "Co", "Co", "Co", "Co", "Co", "Co", "Co", "Co", "Co", "Co", "Co", "Co", "Co"], "cell": [[10.5414, 0.0, 0.0], [0.0, 10.5414, 0.0], [0.0, 0.0, 10.5414]], "positions": [[0.001141, 0.002503, 0.005775], [0.001141, 1.783554, 1.786826], [1.782192, 0.002503, 1.786826], [1.782192, 1.783554, 0.005775], [0.001141, 0.002503, 3.527096], [0.001141, 1.761268, 5.276475], [1.759907, 0.002503, 5.276475], [1.763548, 1.76491, 3.523646], [0.001141, 0.002503, 7.025854], [0.001141, 1.783554, 8.766124], [1.782192, 0.002503, 8.766124], [1.763548, 1.76491, 7.029304], [0.001141, 3.523824, 0.005775], [0.001141, 5.273203, 1.76454], [1.763548, 3.520374, 1.768182], [1.759907, 5.273203, 0.005775], [0.001141, 3.514777, 3.518049], [0.001141, 5.273203, 5.276475], [1.758653, 3.51923, 5.276475], [1.758653, 5.273203, 3.522502], [0.001141, 3.514777, 7.034901], [0.001141, 5.273203, 8.78841], [1.763548, 3.520374, 8.784768], [1.758653, 5.273203, 7.030448], [0.001141, 7.022582, 0.005775], [0.001141, 8.762852, 1.786826], [1.763548, 7.026032, 1.768182], [1.782192, 8.762852, 0.005775], [0.001141, 7.031629, 3.518049], [0.001141, 8.785138, 5.276475], [1.758653, 7.027176, 5.276475], [1.763548, 8.781496, 3.523646], [0.001141, 7.031629, 7.034901], [0.001141, 8.762852, 8.766124], [1.763548, 7.026032, 8.784768], [1.763548, 8.781496, 7.029304], [3.522463, 0.002503, 0.005775], [3.519012, 1.76491, 1.768182], [5.271841, 0.002503, 1.76454], [5.271841, 1.761268, 0.005775], [3.513415, 0.002503, 3.518049], [3.517868, 1.760015, 5.276475], [5.271841, 0.002503, 5.276475], [5.271841, 1.760015, 3.522502], [3.513415, 0.002503, 7.034901], [3.519012, 1.76491, 8.784768], [5.271841, 0.002503, 8.78841], [5.271841, 1.760015, 7.030448], [3.513415, 3.514777, 0.005775], [3.517868, 5.273203, 1.763287], [5.271841, 3.51923, 1.763287], [5.271841, 5.273203, 0.005775], [3.516854, 3.518216, 3.521488], [3.516278, 5.273203, 5.276475], [5.271841, 3.51764, 5.276475], [5.271841, 5.273203, 3.520912], [3.516854, 3.518216, 7.031462], [3.517868, 5.273203, 8.789663], [5.271841, 3.51923, 8.789663], [5.271841, 5.273203, 7.032038], [3.513415, 7.031629, 0.005775], [3.519012, 8.781496, 1.768182], [5.271841, 7.027176, 1.763287], [5.271841, 8.785138, 0.005775], [3.516854, 7.02819, 3.521488], [3.517868, 8.786391, 5.276475], [5.271841, 7.028766, 5.276475], [5.271841, 8.786391, 3.522502], [3.516854, 7.02819, 7.031462], [3.519012, 8.781496, 8.784768], [5.271841, 7.027176, 8.789663], [5.271841, 8.786391, 7.030448], [7.02122, 0.002503, 0.005775], [7.024671, 1.76491, 1.768182], [8.761491, 0.002503, 1.786826], [8.761491, 1.783554, 0.005775], [7.030267, 0.002503, 3.518049], [7.025815, 1.760015, 5.276475], [8.783776, 0.002503, 5.276475], [8.780135, 1.76491, 3.523646], [7.030267, 0.002503, 7.034901], [7.024671, 1.76491, 8.784768], [8.761491, 0.002503, 8.766124], [8.780135, 1.76491, 7.029304], [7.030267, 3.514777, 0.005775], [7.025815, 5.273203, 1.763287], [8.780135, 3.520374, 1.768182], [8.783776, 5.273203, 0.005775], [7.026829, 3.518216, 3.521488], [7.027404, 5.273203, 5.276475], [8.785029, 3.51923, 5.276475], [8.785029, 5.273203, 3.522502], [7.026829, 3.518216, 7.031462], [7.025815, 5.273203, 8.789663], [8.780135, 3.520374, 8.784768], [8.785029, 5.273203, 7.030448], [7.030267, 7.031629, 0.005775], [7.024671, 8.781496, 1.768182], [8.780135, 7.026032, 1.768182], [8.761491, 8.762852, 0.005775], [7.026829, 7.02819, 3.521488], [7.025815, 8.786391, 5.276475], [8.785029, 7.027176, 5.276475], [8.780135, 8.781496, 3.523646], [7.026829, 7.02819, 7.031462], [7.024671, 8.781496, 8.784768], [8.780135, 7.026032, 8.784768], [8.780135, 8.781496, 7.029304]]}}, {"cell": "clean Σ5(210) tilt boundary", "dft_version": "0.2.0", "k_mesh": [5, 4, 2], "energy_eV": -451566.4246210194, "stress_GPa": [[1.6314, -0.0106, 0.0351], [-0.0106, 3.216, 0.0229], [0.0351, 0.0229, 0.1059]], "total_site_moment_bohr_magnetons": 171.86, "start_made_by": "relaxation in the learned potential PET-OMat", "start_angstrom": {"symbols": ["Co", "Co", "Co", "Co", "Co", "Co", "Co", "Co", "Co", "Co", "Co", "Co", "Co", "Co", "Co", "Co", "Co", "Co", "Co", "Co", "Co", "Co", "Co", "Co", "Co", "Co", "Co", "Co", "Co", "Co", "Co", "Co", "Co", "Co", "Co", "Co", "Co", "Co", "Co", "Co", "Co", "Co", "Co", "Co", "Co", "Co", "Co", "Co", "Co", "Co", "Co", "Co", "Co", "Co", "Co", "Co", "Co", "Co", "Co", "Co", "Co", "Co", "Co", "Co", "Co", "Co", "Co", "Co", "Co", "Co", "Co", "Co", "Co", "Co", "Co", "Co", "Co", "Co", "Co", "Co", "Co", "Co", "Co", "Co", "Co", "Co", "Co", "Co"], "cell": [[7.0276, 0.0, 0.0], [0.0, 7.857096, -0.0], [-1.7569, -0.78571, 17.805987]], "positions": [[1.753147, 3.133728, 14.070207], [3.510207, 4.693011, 14.590036], [1.753363, 6.259583, 15.442981], [1.753302, 3.944539, 16.295298], [3.510115, 5.486709, 17.005949], [5.267083, -0.78548, 17.817278], [1.753352, 1.585137, 0.82262], [3.510165, 3.127307, 1.533271], [3.510104, 0.812263, 2.385587], [1.75326, 2.378835, 3.238532], [3.510319, 3.938118, 3.758361], [1.752694, 5.520577, 12.975297], [1.753119, 3.137698, 11.877654], [3.509909, 4.696283, 11.354159], [3.509965, 2.325697, 10.513047], [1.753144, 3.947771, 9.649158], [1.753283, 1.571649, 8.914284], [3.510322, 3.124075, 8.17941], [1.753502, 4.74615, 7.315522], [1.753558, 2.375563, 6.474409], [3.510348, 3.934149, 5.950914], [3.510773, 1.551269, 4.853271], [3.510047, 7.062276, 14.070207], [5.267107, 0.764463, 14.590036], [3.510263, 2.331036, 15.442981], [3.510202, 0.015991, 16.295298], [5.267015, 1.558161, 17.005949], [-0.003617, 3.143068, 17.817278], [3.510252, 5.513685, 0.82262], [5.267065, 7.055855, 1.533271], [5.267004, 4.740811, 2.385587], [3.51016, 6.307383, 3.238532], [5.267219, 0.00957, 3.758361], [3.509594, 1.59203, 12.975297], [3.510019, 7.066245, 11.877654], [5.266809, 0.767735, 11.354159], [5.266865, 6.254244, 10.513047], [3.510044, 0.019223, 9.649158], [3.510183, 5.500197, 8.914284], [5.267222, 7.052623, 8.17941], [3.510402, 0.817602, 7.315522], [3.510458, 6.304111, 6.474409], [5.267248, 0.005601, 5.950914], [5.267673, 5.479817, 4.853271], [5.266947, 3.133728, 14.070207], [-0.003593, 4.693011, 14.590036], [5.267163, 6.259583, 15.442981], [5.267102, 3.944539, 16.295298], [-0.003685, 5.486709, 17.005949], [1.753283, -0.78548, 17.817278], [5.267152, 1.585137, 0.82262], [-0.003635, 3.127307, 1.533271], [-0.003696, 0.812263, 2.385587], [5.26706, 2.378835, 3.238532], [-0.003481, 3.938118, 3.758361], [5.266494, 5.520577, 12.975297], [5.266919, 3.137698, 11.877654], [-0.003891, 4.696283, 11.354159], [-0.003835, 2.325697, 10.513047], [5.266944, 3.947771, 9.649158], [5.267083, 1.571649, 8.914284], [-0.003478, 3.124075, 8.17941], [5.267302, 4.74615, 7.315522], [5.267358, 2.375563, 6.474409], [-0.003452, 3.934149, 5.950914], [-0.003027, 1.551269, 4.853271], [-0.003753, 7.062276, 14.070207], [1.753307, 0.764463, 14.590036], [-0.003537, 2.331036, 15.442981], [-0.003598, 0.015991, 16.295298], [1.753215, 1.558161, 17.005949], [3.510183, 3.143068, 17.817278], [-0.003548, 5.513685, 0.82262], [1.753265, 7.055855, 1.533271], [1.753204, 4.740811, 2.385587], [-0.00364, 6.307383, 3.238532], [1.753419, 0.00957, 3.758361], [-0.004206, 1.59203, 12.975297], [-0.003781, 7.066245, 11.877654], [1.753009, 0.767735, 11.354159], [1.753065, 6.254244, 10.513047], [-0.003756, 0.019223, 9.649158], [-0.003617, 5.500197, 8.914284], [1.753422, 7.052623, 8.17941], [-0.003398, 0.817602, 7.315522], [-0.003342, 6.304111, 6.474409], [1.753448, 0.005601, 5.950914], [1.753873, 5.479817, 4.853271]]}, "relaxed_by_dft_angstrom": {"symbols": ["Co", "Co", "Co", "Co", "Co", "Co", "Co", "Co", "Co", "Co", "Co", "Co", "Co", "Co", "Co", "Co", "Co", "Co", "Co", "Co", "Co", "Co", "Co", "Co", "Co", "Co", "Co", "Co", "Co", "Co", "Co", "Co", "Co", "Co", "Co", "Co", "Co", "Co", "Co", "Co", "Co", "Co", "Co", "Co", "Co", "Co", "Co", "Co", "Co", "Co", "Co", "Co", "Co", "Co", "Co", "Co", "Co", "Co", "Co", "Co", "Co", "Co", "Co", "Co", "Co", "Co", "Co", "Co", "Co", "Co", "Co", "Co", "Co", "Co", "Co", "Co", "Co", "Co", "Co", "Co", "Co", "Co", "Co", "Co", "Co", "Co", "Co", "Co"], "cell": [[7.0276, 0.0, 0.0], [0.0, 7.857096, 0.0], [-1.7569, -0.78571, 17.805987]], "positions": [[1.753403, 3.126752, 14.063715], [3.510309, 4.68473, 14.605615], [1.753304, 6.254845, 15.459917], [1.75337, 3.94184, 16.287407], [3.510266, 5.491234, 17.007361], [5.267083, -0.78548, 17.817278], [1.753201, 1.580612, 0.821207], [3.510097, 3.130007, 1.541161], [3.510163, 0.817001, 2.368651], [1.753158, 2.387116, 3.222953], [3.510063, 3.945094, 3.764853], [1.753025, 5.52484, 12.976732], [1.752983, 3.131037, 11.879602], [3.509924, 4.687573, 11.351225], [3.509956, 2.321942, 10.498071], [1.753191, 3.946679, 9.653115], [1.753283, 1.571649, 8.914284], [3.510276, 3.125167, 8.175454], [1.753511, 4.749904, 7.330497], [1.753543, 2.384273, 6.477343], [3.510484, 3.940809, 5.948966], [3.510442, 1.547006, 4.851836], [3.510303, 7.0553, 14.063715], [5.267209, 0.756182, 14.605615], [3.510204, 2.326297, 15.459917], [3.51027, 0.013292, 16.287407], [5.267166, 1.562686, 17.007361], [-0.003617, 3.143068, 17.817278], [3.510101, 5.50916, 0.821207], [5.266997, 7.058555, 1.541161], [5.267063, 4.745549, 2.368651], [3.510058, 6.315664, 3.222953], [5.266963, 0.016546, 3.764853], [3.509925, 1.596292, 12.976732], [3.509883, 7.059585, 11.879602], [5.266824, 0.759025, 11.351225], [5.266856, 6.25049, 10.498071], [3.510091, 0.018131, 9.653115], [3.510183, 5.500197, 8.914284], [5.267176, 7.053715, 8.175454], [3.510411, 0.821356, 7.330497], [3.510443, 6.312821, 6.477343], [5.267384, 0.012261, 5.948966], [5.267342, 5.475554, 4.851836], [5.267203, 3.126752, 14.063715], [-0.003491, 4.68473, 14.605615], [5.267104, 6.254845, 15.459917], [5.26717, 3.94184, 16.287407], [-0.003534, 5.491234, 17.007361], [1.753283, -0.78548, 17.817278], [5.267001, 1.580612, 0.821207], [-0.003703, 3.130007, 1.541161], [-0.003637, 0.817001, 2.368651], [5.266958, 2.387116, 3.222953], [-0.003737, 3.945094, 3.764853], [5.266825, 5.52484, 12.976732], [5.266783, 3.131037, 11.879602], [-0.003876, 4.687573, 11.351225], [-0.003844, 2.321942, 10.498071], [5.266991, 3.946679, 9.653115], [5.267083, 1.571649, 8.914284], [-0.003524, 3.125167, 8.175454], [5.267311, 4.749904, 7.330497], [5.267343, 2.384273, 6.477343], [-0.003316, 3.940809, 5.948966], [-0.003358, 1.547006, 4.851836], [-0.003497, 7.0553, 14.063715], [1.753409, 0.756182, 14.605615], [-0.003596, 2.326297, 15.459917], [-0.00353, 0.013292, 16.287407], [1.753366, 1.562686, 17.007361], [3.510183, 3.143068, 17.817278], [-0.003699, 5.50916, 0.821207], [1.753197, 7.058555, 1.541161], [1.753263, 4.745549, 2.368651], [-0.003742, 6.315664, 3.222953], [1.753163, 0.016546, 3.764853], [-0.003875, 1.596292, 12.976732], [-0.003917, 7.059585, 11.879602], [1.753024, 0.759025, 11.351225], [1.753056, 6.25049, 10.498071], [-0.003709, 0.018131, 9.653115], [-0.003617, 5.500197, 8.914284], [1.753376, 7.053715, 8.175454], [-0.003389, 0.821356, 7.330497], [-0.003357, 6.312821, 6.477343], [1.753584, 0.012261, 5.948966], [1.753542, 5.475554, 4.851836]]}}, {"cell": "Σ5(210) tilt boundary with one Ge", "site": "in place of one Co, 0.0 Å from site 3, 12 neighbours at 2.59–2.62 Å and the next at 3.51", "energy_from_the_grain_eV": -0.369, "dft_version": "0.2.0", "k_mesh": [5, 4, 2], "energy_eV": -450737.9134763295, "stress_GPa": [[0.9185, -0.012, 0.007], [-0.012, 2.6558, 0.004], [0.007, 0.004, -0.4609]], "total_site_moment_bohr_magnetons": 169.09, "start_made_by": "relaxation in the learned potential PET-OMat", "start_angstrom": {"symbols": ["Co", "Co", "Co", "Co", "Co", "Co", "Co", "Co", "Co", "Co", "Co", "Co", "Co", "Co", "Co", "Co", "Co", "Co", "Co", "Co", "Co", "Co", "Co", "Co", "Co", "Co", "Co", "Co", "Co", "Co", "Co", "Co", "Co", "Co", "Co", "Co", "Co", "Co", "Co", "Co", "Co", "Co", "Co", "Co", "Co", "Co", "Co", "Co", "Co", "Co", "Co", "Co", "Co", "Co", "Co", "Co", "Co", "Co", "Co", "Co", "Co", "Co", "Co", "Co", "Co", "Co", "Co", "Co", "Co", "Co", "Co", "Co", "Co", "Co", "Co", "Co", "Co", "Ge", "Co", "Co", "Co", "Co", "Co", "Co", "Co", "Co", "Co", "Co"], "cell": [[7.0276, 0.0, 0.0], [0.0, 7.857096, 0.0], [-1.7569, -0.78571, 17.805987]], "positions": [[1.7564, 3.135755, 14.072506], [3.509479, 4.673185, 14.606573], [1.758735, 6.25463, 15.47571], [1.75812, 3.946143, 16.303152], [3.510014, 5.493906, 17.022026], [5.269373, -0.786677, 17.830855], [1.752999, 1.581867, 0.83106], [3.508221, 3.132477, 1.553366], [3.509791, 0.82067, 2.377413], [1.7524, 2.391876, 3.232054], [3.511154, 3.950402, 3.770916], [1.750995, 5.518588, 12.981984], [1.756387, 3.140399, 11.883162], [3.509173, 4.678116, 11.36301], [3.509975, 2.336164, 10.491657], [1.758247, 3.953962, 9.650428], [1.758194, 1.577333, 8.905669], [3.510576, 3.131357, 8.16967], [1.751955, 4.754104, 7.33155], [1.753237, 2.391951, 6.473002], [3.511191, 3.949317, 5.951548], [3.510914, 1.552189, 4.855202], [3.510404, 7.04007, 14.066415], [5.229631, 0.749821, 14.66231], [3.509935, 2.337328, 15.477976], [3.509906, 0.017265, 16.290624], [5.261507, 1.563361, 17.025811], [-0.004036, 3.140363, 17.821242], [3.507801, 5.509691, 0.833034], [5.266455, 7.060109, 1.54998], [5.266632, 4.749409, 2.37806], [3.510652, 6.321042, 3.233399], [5.267227, 0.022184, 3.770948], [3.509633, 1.589823, 12.980698], [3.510177, 7.04821, 11.887941], [5.231656, 0.755387, 11.302814], [5.260177, 6.253265, 10.494291], [3.510271, 0.026554, 9.659478], [3.51029, 5.507462, 8.910246], [5.270609, 7.056645, 8.173734], [3.510559, 0.82402, 7.331412], [3.509933, 6.319073, 6.47905], [5.267769, 0.019025, 5.95268], [5.267764, 5.482556, 4.856462], [5.263692, 3.137155, 14.072376], [-0.003567, 4.70687, 14.636717], [5.261587, 6.254498, 15.475609], [5.262117, 3.94607, 16.303141], [-0.003668, 5.493038, 17.021732], [1.750458, -0.786397, 17.830983], [5.266691, 1.579229, 0.832129], [-0.002376, 3.13255, 1.553772], [-0.003527, 0.82047, 2.376638], [5.267027, 2.391334, 3.229834], [-0.004945, 3.951963, 3.771185], [5.268871, 5.518034, 12.981869], [5.26376, 3.141131, 11.883116], [-0.00397, 4.710904, 11.331114], [-0.003967, 2.346141, 10.458271], [5.262417, 3.954339, 9.65071], [5.262594, 1.577248, 8.906275], [-0.003297, 3.129157, 8.18153], [5.269041, 4.754429, 7.331542], [5.26708, 2.391564, 6.473869], [-0.003232, 3.945153, 5.950985], [-0.003525, 1.551622, 4.854901], [-0.003317, 7.030563, 14.075545], [1.790606, 0.749571, 14.662382], [-0.003774, 2.348884, 15.514039], [-0.003815, 0.013057, 16.298147], [1.75858, 1.563321, 17.025963], [3.509876, 3.144991, 17.835646], [-0.001929, 5.509712, 0.833195], [1.753097, 7.061576, 1.551597], [1.753191, 4.751072, 2.382541], [-0.004925, 6.321415, 3.231714], [1.753012, 0.021406, 3.771313], [-0.004047, 1.558452, 12.983861], [-0.00299, 7.034107, 11.878357], [1.787777, 0.755415, 11.301999], [1.760208, 6.25293, 10.493988], [-0.00347, 0.021027, 9.653367], [-0.003268, 5.506271, 8.912754], [1.750509, 7.056725, 8.173662], [-0.003256, 0.827873, 7.33181], [-0.003314, 6.319347, 6.478334], [1.753983, 0.019442, 5.952852], [1.753386, 5.481406, 4.855713]]}, "relaxed_by_dft_angstrom": {"symbols": ["Co", "Co", "Co", "Co", "Co", "Co", "Co", "Co", "Co", "Co", "Co", "Co", "Co", "Co", "Co", "Co", "Co", "Co", "Co", "Co", "Co", "Co", "Co", "Co", "Co", "Co", "Co", "Co", "Co", "Co", "Co", "Co", "Co", "Co", "Co", "Co", "Co", "Co", "Co", "Co", "Co", "Co", "Co", "Co", "Co", "Co", "Co", "Co", "Co", "Co", "Co", "Co", "Co", "Co", "Co", "Co", "Co", "Co", "Co", "Co", "Co", "Co", "Co", "Co", "Co", "Co", "Co", "Co", "Co", "Co", "Co", "Co", "Co", "Co", "Co", "Co", "Co", "Ge", "Co", "Co", "Co", "Co", "Co", "Co", "Co", "Co", "Co", "Co"], "cell": [[7.0276, 0.0, 0.0], [0.0, 7.857096, 0.0], [-1.7569, -0.78571, 17.805987]], "positions": [[1.771918, 3.134106, 14.074263], [3.510233, 4.68609, 14.62399], [1.750949, 6.250454, 15.471798], [1.75153, 3.942535, 16.304807], [3.50988, 5.490195, 17.019138], [5.266455, -0.786017, 17.832701], [1.753327, 1.585544, 0.834392], [3.507859, 3.133333, 1.550631], [3.510412, 0.820836, 2.381313], [1.752847, 2.391992, 3.24094], [3.51011, 3.946944, 3.769345], [1.750737, 5.513993, 12.982189], [1.76859, 3.140536, 11.884177], [3.509995, 4.693002, 11.338946], [3.510066, 2.342108, 10.481917], [1.751568, 3.94976, 9.649027], [1.757394, 1.575352, 8.905631], [3.510137, 3.133867, 8.169938], [1.754656, 4.753709, 7.330866], [1.753934, 2.391294, 6.473489], [3.510084, 3.947338, 5.948283], [3.510724, 1.547152, 4.853382], [3.510074, 7.043133, 14.06929], [5.23126, 0.744795, 14.664315], [3.510185, 2.340508, 15.488795], [3.50986, 0.011562, 16.301822], [5.263881, 1.560184, 17.027977], [-0.003842, 3.14006, 17.829357], [3.509134, 5.511625, 0.834145], [5.266676, 7.059862, 1.551589], [5.267398, 4.751356, 2.38432], [3.511543, 6.320159, 3.239155], [5.267557, 0.019176, 3.769806], [3.509957, 1.585496, 12.982814], [3.510178, 7.048435, 11.884699], [5.229958, 0.752878, 11.299524], [5.270214, 6.249803, 10.497531], [3.510373, 0.02315, 9.649122], [3.510081, 5.505101, 8.914616], [5.266934, 7.056931, 8.171674], [3.510287, 0.826279, 7.326943], [3.509917, 6.319043, 6.465043], [5.269145, 0.018262, 5.950967], [5.267666, 5.478861, 4.856291], [5.248129, 3.134002, 14.073869], [-0.003769, 4.70872, 14.627326], [5.268981, 6.250268, 15.472031], [5.268639, 3.942475, 16.304702], [-0.003602, 5.490413, 17.023844], [1.753619, -0.785892, 17.832678], [5.266603, 1.583692, 0.833706], [-0.001685, 3.133912, 1.551712], [-0.004405, 0.821299, 2.380288], [5.267073, 2.391468, 3.237685], [-0.003763, 3.947403, 3.772346], [5.269366, 5.5137, 12.982104], [5.251527, 3.140567, 11.883753], [-0.003537, 4.716439, 11.339262], [-0.003692, 2.336449, 10.484265], [5.268637, 3.949888, 9.648686], [5.26316, 1.575466, 8.905221], [-0.003398, 3.126582, 8.176715], [5.265869, 4.753822, 7.330396], [5.267159, 2.391618, 6.474176], [-0.003313, 3.948907, 5.95252], [-0.003818, 1.550613, 4.851659], [-0.003985, 7.061895, 14.076909], [1.788759, 0.744707, 14.663753], [-0.003867, 2.33849, 15.481654], [-0.003645, 0.003733, 16.316284], [1.756124, 1.560496, 17.027225], [3.510135, 3.146998, 17.836247], [-0.002833, 5.511635, 0.833836], [1.753223, 7.060912, 1.550879], [1.752745, 4.751236, 2.381492], [-0.005393, 6.320254, 3.237384], [1.75225, 0.018857, 3.768335], [-0.003669, 1.581019, 12.988067], [-0.0038, 7.069975, 11.877397], [1.790471, 0.752659, 11.299397], [1.74995, 6.250123, 10.497509], [-0.003656, 0.012727, 9.633214], [-0.003456, 5.503068, 8.908384], [1.753847, 7.057162, 8.171176], [-0.003023, 0.830655, 7.32869], [-0.002772, 6.319343, 6.476366], [1.75181, 0.018973, 5.949624], [1.753029, 5.477931, 4.854462]]}}, {"cell": "Σ5(210) tilt boundary with one Ge", "site": "in place of one Co, 0.0 Å from site 1, with like sites only 2.18 Å apart, 10 neighbours at 2.24–2.65 Å and the next at 3.35", "energy_from_the_grain_eV": -0.361, "dft_version": "0.2.0", "k_mesh": [5, 4, 2], "energy_eV": -450737.90275932045, "stress_GPa": [[1.0617, -0.0073, 0.0092], [-0.0073, 2.6282, 0.0031], [0.0092, 0.0031, -0.6587]], "total_site_moment_bohr_magnetons": 168.77, "start_made_by": "relaxation in the learned potential PET-OMat", "start_angstrom": {"symbols": ["Co", "Co", "Co", "Co", "Co", "Co", "Co", "Co", "Co", "Co", "Co", "Co", "Co", "Co", "Co", "Co", "Co", "Co", "Co", "Co", "Co", "Co", "Ge", "Co", "Co", "Co", "Co", "Co", "Co", "Co", "Co", "Co", "Co", "Co", "Co", "Co", "Co", "Co", "Co", "Co", "Co", "Co", "Co", "Co", "Co", "Co", "Co", "Co", "Co", "Co", "Co", "Co", "Co", "Co", "Co", "Co", "Co", "Co", "Co", "Co", "Co", "Co", "Co", "Co", "Co", "Co", "Co", "Co", "Co", "Co", "Co", "Co", "Co", "Co", "Co", "Co", "Co", "Co", "Co", "Co", "Co", "Co", "Co", "Co", "Co", "Co", "Co", "Co"], "cell": [[7.0276, 0.0, 0.0], [0.0, 7.857096, 0.0], [-1.7569, -0.78571, 17.805987]], "positions": [[1.750396, 3.1287, 14.063904], [3.511046, 4.623916, 14.649797], [1.709401, 6.232335, 15.509967], [1.752337, 3.927519, 16.298725], [3.510188, 5.477186, 17.02264], [5.269066, -0.79617, 17.836562], [1.753162, 1.573305, 0.838594], [3.512034, 3.122259, 1.554602], [3.512112, 0.813308, 2.382035], [1.753342, 2.384454, 3.23128], [3.506905, 3.944751, 3.772573], [1.756519, 5.519213, 12.955333], [1.765089, 3.142088, 11.879259], [3.509306, 4.704674, 11.323641], [3.510146, 2.332497, 10.489911], [1.75118, 3.959496, 9.652067], [1.753366, 1.586832, 8.90681], [3.51051, 3.139874, 8.175301], [1.753616, 4.764685, 7.332035], [1.752667, 2.399133, 6.472791], [3.510126, 3.95505, 5.953637], [3.507638, 1.55055, 4.855657], [3.51023, 7.046115, 14.092839], [5.313996, 0.785701, 14.642424], [3.509904, 2.319199, 15.469818], [3.510009, 0.01279, 16.338763], [5.268802, 1.553094, 17.023881], [-0.003755, 3.134076, 17.832861], [3.515225, 5.497165, 0.834618], [5.266658, 7.051713, 1.552272], [5.266874, 4.738981, 2.378075], [3.509962, 6.312308, 3.230466], [5.267275, 0.013342, 3.772039], [3.510262, 1.598798, 12.968264], [3.50919, 7.083268, 11.852698], [5.271603, 0.779674, 11.326083], [5.271414, 6.264685, 10.495229], [3.510388, 0.026528, 9.647756], [3.510373, 5.514223, 8.910155], [5.267278, 7.066459, 8.171492], [3.510492, 0.838581, 7.324122], [3.510694, 6.327722, 6.472049], [5.269501, 0.026058, 5.952375], [5.268757, 5.478842, 4.855184], [5.270328, 3.126625, 14.064046], [-0.004845, 4.675695, 14.600758], [5.310735, 6.23266, 15.511392], [5.268095, 3.927306, 16.298372], [-0.003613, 5.478641, 17.014742], [1.751058, -0.796651, 17.836263], [5.266812, 1.571077, 0.8308], [-0.005955, 3.122233, 1.554181], [-0.005527, 0.813631, 2.38233], [5.266476, 2.387923, 3.247199], [-0.000438, 3.944106, 3.771858], [5.263547, 5.519563, 12.955739], [5.255024, 3.14317, 11.879533], [-0.004325, 4.702029, 11.376182], [-0.004257, 2.344508, 10.497604], [5.26907, 3.959406, 9.652041], [5.267063, 1.586988, 8.905931], [-0.003757, 3.138305, 8.173577], [5.267321, 4.763812, 7.331829], [5.267457, 2.399563, 6.468156], [-0.002181, 3.955554, 5.952909], [-9.6e-05, 1.551536, 4.855841], [-0.003246, 7.048925, 14.06685], [1.706231, 0.786821, 14.641856], [-0.003265, 2.31339, 15.46943], [-0.003662, 0.003301, 16.308096], [1.751563, 1.5533, 17.024156], [3.509923, 3.131023, 17.826381], [-0.009015, 5.497268, 0.834141], [1.753198, 7.047238, 1.551852], [1.753239, 4.739602, 2.374993], [-0.003939, 6.312345, 3.228962], [1.753203, 0.014303, 3.769888], [-0.003599, 1.608179, 12.969878], [-0.003959, 7.081672, 11.882013], [1.74723, 0.779391, 11.32575], [1.747943, 6.264777, 10.494499], [-0.003844, 0.032789, 9.646281], [-0.003885, 5.512313, 8.914199], [1.753459, 7.066951, 8.17156], [-0.00319, 0.836593, 7.329886], [-0.004393, 6.325519, 6.478384], [1.752176, 0.024677, 5.951743], [1.752413, 5.482404, 4.855539]]}, "relaxed_by_dft_angstrom": {"symbols": ["Co", "Co", "Co", "Co", "Co", "Co", "Co", "Co", "Co", "Co", "Co", "Co", "Co", "Co", "Co", "Co", "Co", "Co", "Co", "Co", "Co", "Co", "Ge", "Co", "Co", "Co", "Co", "Co", "Co", "Co", "Co", "Co", "Co", "Co", "Co", "Co", "Co", "Co", "Co", "Co", "Co", "Co", "Co", "Co", "Co", "Co", "Co", "Co", "Co", "Co", "Co", "Co", "Co", "Co", "Co", "Co", "Co", "Co", "Co", "Co", "Co", "Co", "Co", "Co", "Co", "Co", "Co", "Co", "Co", "Co", "Co", "Co", "Co", "Co", "Co", "Co", "Co", "Co", "Co", "Co", "Co", "Co", "Co", "Co", "Co", "Co", "Co", "Co"], "cell": [[7.0276, 0.0, 0.0], [0.0, 7.857096, 0.0], [-1.7569, -0.78571, 17.805987]], "positions": [[1.753246, 3.130011, 14.063124], [3.510526, 4.638555, 14.651957], [1.72055, 6.246325, 15.504077], [1.751484, 3.93119, 16.30398], [3.51014, 5.474797, 17.033069], [5.270293, -0.790695, 17.843759], [1.753183, 1.57719, 0.84535], [3.510731, 3.123944, 1.558087], [3.511673, 0.815946, 2.38869], [1.753489, 2.38658, 3.244157], [3.509979, 3.941866, 3.773893], [1.74183, 5.511584, 12.953624], [1.756411, 3.138179, 11.877092], [3.509539, 4.69184, 11.335442], [3.510006, 2.330403, 10.49523], [1.752338, 3.954631, 9.647387], [1.754099, 1.584229, 8.90121], [3.509852, 3.135647, 8.170841], [1.754231, 4.763748, 7.32727], [1.752357, 2.399721, 6.463828], [3.511238, 3.955102, 5.952793], [3.511238, 1.548321, 4.855438], [3.510557, 7.054299, 14.077298], [5.307115, 0.794028, 14.660979], [3.510005, 2.33837, 15.486566], [3.510334, 0.019202, 16.330323], [5.272056, 1.556189, 17.032257], [-0.003591, 3.137753, 17.831918], [3.512107, 5.501845, 0.836809], [5.267215, 7.053245, 1.553214], [5.266964, 4.743095, 2.386723], [3.508985, 6.312443, 3.240154], [5.267404, 0.008758, 3.772855], [3.509768, 1.595879, 12.962593], [3.509504, 7.060262, 11.833983], [5.279435, 0.773401, 11.306593], [5.27287, 6.260901, 10.485198], [3.510036, 0.02999, 9.642898], [3.509979, 5.509919, 8.909579], [5.266754, 7.064498, 8.166586], [3.509352, 0.838746, 7.319013], [3.510818, 6.326011, 6.468906], [5.267418, 0.027492, 5.952023], [5.267867, 5.478311, 4.855361], [5.26715, 3.129935, 14.063312], [-0.003706, 4.684115, 14.62507], [5.299789, 6.246396, 15.50409], [5.268884, 3.931072, 16.304055], [-0.003735, 5.479034, 17.022008], [1.750168, -0.791025, 17.843829], [5.267165, 1.572607, 0.833499], [-0.004221, 3.123904, 1.557666], [-0.005214, 0.816213, 2.388964], [5.266877, 2.382478, 3.242416], [-0.003591, 3.941449, 3.773238], [5.27781, 5.511458, 12.952902], [5.263191, 3.138288, 11.877315], [-0.00358, 4.694602, 11.351278], [-0.004004, 2.33714, 10.48859], [5.267512, 3.954337, 9.64763], [5.26593, 1.583869, 8.901043], [-0.003378, 3.137712, 8.170424], [5.266496, 4.763838, 7.328915], [5.268435, 2.39897, 6.467414], [-0.004412, 3.955383, 5.952319], [-0.004237, 1.549578, 4.855966], [-0.003904, 7.065222, 14.067457], [1.713287, 0.793808, 14.660501], [-0.003516, 2.318339, 15.466514], [-0.003472, -0.00179, 16.326506], [1.748334, 1.555772, 17.032597], [3.510119, 3.13304, 17.83611], [-0.005665, 5.501749, 0.836159], [1.753063, 7.051899, 1.551692], [1.75315, 4.743182, 2.387137], [-0.002763, 6.312177, 3.238266], [1.752867, 0.011596, 3.770541], [-0.003772, 1.596513, 12.969601], [-0.003697, 7.068831, 11.878599], [1.740255, 0.77375, 11.306197], [1.746876, 6.26103, 10.484874], [-0.003792, 0.026137, 9.64057], [-0.003492, 5.508869, 8.903917], [1.75363, 7.064351, 8.166467], [-0.00276, 0.834851, 7.32581], [-0.003647, 6.326631, 6.469164], [1.753141, 0.026142, 5.950187], [1.7529, 5.478235, 4.855263]]}}, {"cell": "Σ5(210) tilt boundary with one Ge", "site": "in place of one Co, 0.0 Å from site 2, 11 neighbours at 2.42–2.63 Å and the next at 3.33", "energy_from_the_grain_eV": -0.226, "dft_version": "0.2.0", "k_mesh": [5, 4, 2], "energy_eV": -450737.7711079304, "stress_GPa": [[1.152, -0.0105, 0.0081], [-0.0105, 2.6812, -0.0297], [0.0081, -0.0297, -0.4567]], "total_site_moment_bohr_magnetons": 168.92, "start_made_by": "relaxation in the learned potential PET-OMat", "start_angstrom": {"symbols": ["Co", "Co", "Co", "Co", "Co", "Co", "Co", "Co", "Co", "Co", "Co", "Co", "Co", "Co", "Co", "Co", "Co", "Co", "Co", "Co", "Co", "Co", "Co", "Co", "Co", "Co", "Co", "Co", "Co", "Co", "Co", "Co", "Co", "Co", "Co", "Co", "Co", "Co", "Co", "Co", "Co", "Co", "Co", "Co", "Co", "Co", "Co", "Co", "Co", "Co", "Co", "Co", "Co", "Co", "Co", "Co", "Co", "Ge", "Co", "Co", "Co", "Co", "Co", "Co", "Co", "Co", "Co", "Co", "Co", "Co", "Co", "Co", "Co", "Co", "Co", "Co", "Co", "Co", "Co", "Co", "Co", "Co", "Co", "Co", "Co", "Co", "Co", "Co"], "cell": [[7.0276, 0.0, 0.0], [0.0, 7.857096, 0.0], [-1.7569, -0.78571, 17.805987]], "positions": [[1.737193, 3.12293, 14.077594], [3.50938, 4.673757, 14.602093], [1.760264, 6.249301, 15.485868], [1.760617, 3.931355, 16.305552], [3.50962, 5.484082, 17.023972], [5.265595, -0.790188, 17.833625], [1.753006, 1.576359, 0.831439], [3.509273, 3.124701, 1.547522], [3.510163, 0.815179, 2.379188], [1.753241, 2.386997, 3.229825], [3.509625, 3.947623, 3.765142], [1.737934, 5.524015, 13.014347], [1.756956, 3.122122, 11.886926], [3.508267, 4.700112, 11.372722], [3.510102, 2.336116, 10.498573], [1.787996, 3.946387, 9.63448], [1.757966, 1.5826, 8.907774], [3.510213, 3.13806, 8.175136], [1.762298, 4.762612, 7.320236], [1.750533, 2.395779, 6.471467], [3.511406, 3.94334, 5.944001], [3.510681, 1.549714, 4.854955], [3.510376, 7.040021, 14.080993], [5.262953, 0.745053, 14.610014], [3.50975, 2.319949, 15.461636], [3.509878, 0.009947, 16.298755], [5.26409, 1.554175, 17.016664], [-0.004353, 3.135645, 17.826321], [3.510208, 5.50416, 0.834218], [5.265602, 7.054684, 1.551822], [5.267821, 4.742317, 2.375551], [3.510079, 6.316418, 3.235736], [5.269074, 0.017128, 3.77101], [3.51004, 1.618452, 12.970218], [3.510728, 7.066743, 11.901956], [5.250241, 0.771104, 11.34586], [5.240291, 6.295506, 10.486945], [3.510526, 0.018949, 9.6583], [3.510129, 5.515987, 8.903252], [5.261875, 7.066032, 8.169296], [3.51076, 0.83352, 7.329951], [3.510163, 6.32647, 6.457229], [5.271706, 0.025984, 5.9508], [5.273178, 5.480426, 4.851837], [5.2826, 3.122426, 14.077557], [-0.003729, 4.683168, 14.699874], [5.259646, 6.249135, 15.486175], [5.25929, 3.931353, 16.304353], [-0.003593, 5.486233, 17.032787], [1.75395, -0.789792, 17.833319], [5.266514, 1.575245, 0.833042], [-0.003588, 3.125886, 1.549366], [-0.003937, 0.816065, 2.378032], [5.266057, 2.38747, 3.230453], [-0.003453, 3.944348, 3.771493], [5.281441, 5.522854, 13.015649], [5.26425, 3.124215, 11.886221], [-0.003142, 4.714345, 11.323192], [-0.003143, 2.284592, 10.494628], [5.232908, 3.94681, 9.634008], [5.263309, 1.583014, 8.908049], [-0.002947, 3.136882, 8.179179], [5.2588, 4.762995, 7.320489], [5.269986, 2.395185, 6.472243], [-0.003337, 3.952452, 5.954783], [-0.003277, 1.554943, 4.855745], [-0.003807, 7.038449, 14.091897], [1.756888, 0.74508, 14.609786], [-0.003906, 2.310697, 15.474132], [-0.004121, 0.005217, 16.301521], [1.755706, 1.553633, 17.015919], [3.509882, 3.132716, 17.829958], [-0.004605, 5.504369, 0.832077], [1.753772, 7.056861, 1.555513], [1.751954, 4.743425, 2.374565], [-0.004391, 6.314531, 3.224262], [1.751213, 0.017534, 3.771672], [-0.003531, 1.561846, 12.983562], [-0.003833, 7.128812, 11.903445], [1.769285, 0.769651, 11.345847], [1.780259, 6.295899, 10.486632], [-0.003522, 0.035819, 9.647466], [-0.002826, 5.526672, 8.846798], [1.759431, 7.066118, 8.168837], [-0.003169, 0.83517, 7.334484], [-0.003144, 6.324796, 6.485763], [1.750305, 0.026602, 5.951139], [1.747968, 5.480101, 4.851468]]}, "relaxed_by_dft_angstrom": {"symbols": ["Co", "Co", "Co", "Co", "Co", "Co", "Co", "Co", "Co", "Co", "Co", "Co", "Co", "Co", "Co", "Co", "Co", "Co", "Co", "Co", "Co", "Co", "Co", "Co", "Co", "Co", "Co", "Co", "Co", "Co", "Co", "Co", "Co", "Co", "Co", "Co", "Co", "Co", "Co", "Co", "Co", "Co", "Co", "Co", "Co", "Co", "Co", "Co", "Co", "Co", "Co", "Co", "Co", "Co", "Co", "Co", "Co", "Ge", "Co", "Co", "Co", "Co", "Co", "Co", "Co", "Co", "Co", "Co", "Co", "Co", "Co", "Co", "Co", "Co", "Co", "Co", "Co", "Co", "Co", "Co", "Co", "Co", "Co", "Co", "Co", "Co", "Co", "Co"], "cell": [[7.0276, 0.0, 0.0], [0.0, 7.857096, 0.0], [-1.7569, -0.78571, 17.805987]], "positions": [[1.743833, 3.129459, 14.073384], [3.510364, 4.683176, 14.628726], [1.758673, 6.252861, 15.478532], [1.757765, 3.933523, 16.305068], [3.510092, 5.48475, 17.025791], [5.266338, -0.787042, 17.833951], [1.753032, 1.579384, 0.833197], [3.510433, 3.127707, 1.544887], [3.510839, 0.817148, 2.37962], [1.755501, 2.38729, 3.232313], [3.509568, 3.943538, 3.766461], [1.76944, 5.550735, 13.01451], [1.770721, 3.130584, 11.879384], [3.509998, 4.696387, 11.348238], [3.51011, 2.313755, 10.490869], [1.777959, 3.943005, 9.629848], [1.757983, 1.573975, 8.910874], [3.510346, 3.138586, 8.175663], [1.761534, 4.764759, 7.311216], [1.752253, 2.391121, 6.47599], [3.510696, 3.947346, 5.944528], [3.510464, 1.54335, 4.85194], [3.510158, 7.057688, 14.084008], [5.267412, 0.752374, 14.605647], [3.509839, 2.31867, 15.460425], [3.510159, 0.009673, 16.306582], [5.266722, 1.555034, 17.016585], [-0.003736, 3.138287, 17.827047], [3.509675, 5.508196, 0.833351], [5.266477, 7.05714, 1.55041], [5.26718, 4.745065, 2.378859], [3.510066, 6.316399, 3.236974], [5.268177, 0.015422, 3.769446], [3.509853, 1.613584, 12.980569], [3.509752, 7.057844, 11.897728], [5.249069, 0.764378, 11.354314], [5.243854, 6.278484, 10.484234], [3.510289, 0.013412, 9.658045], [3.510101, 5.511413, 8.88975], [5.260359, 7.065771, 8.16723], [3.510045, 0.828688, 7.329757], [3.510689, 6.330177, 6.45243], [5.277885, 0.022687, 5.949063], [5.275771, 5.47764, 4.850545], [5.276463, 3.129112, 14.073404], [-0.003792, 4.67976, 14.691453], [5.261526, 6.252837, 15.478788], [5.262327, 3.933165, 16.304601], [-0.003869, 5.486775, 17.027162], [1.753832, -0.78737, 17.833347], [5.267146, 1.579429, 0.832064], [-0.00439, 3.127867, 1.545415], [-0.004582, 0.818766, 2.381824], [5.264314, 2.386741, 3.231359], [-0.003549, 3.939873, 3.767162], [5.250005, 5.551378, 13.014319], [5.249072, 3.130831, 11.879405], [-0.003503, 4.694037, 11.366076], [-0.003872, 2.29105, 10.50392], [5.242577, 3.943116, 9.629999], [5.262416, 1.574067, 8.910379], [-0.003365, 3.135676, 8.171956], [5.259314, 4.764864, 7.311621], [5.26891, 2.391406, 6.476527], [-0.003472, 3.953208, 5.95199], [-0.003435, 1.56117, 4.854589], [-0.003697, 7.043443, 14.091492], [1.752697, 0.752261, 14.605511], [-0.003553, 2.318251, 15.467232], [-0.003741, 0.010161, 16.305243], [1.753422, 1.554941, 17.016346], [3.510018, 3.136494, 17.827887], [-0.003548, 5.508048, 0.831791], [1.753616, 7.057091, 1.552607], [1.752705, 4.74539, 2.37837], [-0.003798, 6.316138, 3.228352], [1.75201, 0.016887, 3.76869], [-0.003973, 1.569009, 12.990856], [-0.003839, 7.102971, 11.901125], [1.770965, 0.764709, 11.354298], [1.776253, 6.279175, 10.484042], [-0.003594, 0.032434, 9.653695], [-0.003424, 5.516252, 8.869268], [1.760304, 7.065801, 8.167119], [-0.003128, 0.832883, 7.339263], [-0.003407, 6.322457, 6.491478], [1.742754, 0.021706, 5.94835], [1.745009, 5.477767, 4.849815]]}}, {"cell": "Σ5(210) tilt boundary with one Ge", "site": "interstitial, 11 neighbours at 2.25–2.87 Å and the next at 3.46", "energy_from_the_grain_eV": -0.088, "dft_version": "0.2.0", "k_mesh": [5, 4, 2], "energy_eV": -455869.07208592707, "stress_GPa": [[-1.0189, -0.0141, -0.002], [-0.0141, 0.6994, -0.0415], [-0.002, -0.0415, -2.9791]], "total_site_moment_bohr_magnetons": 170.32, "start_made_by": "relaxation in the learned potential PET-OMat", "start_angstrom": {"symbols": ["Co", "Co", "Co", "Co", "Co", "Co", "Co", "Co", "Co", "Co", "Co", "Co", "Co", "Co", "Co", "Co", "Co", "Co", "Co", "Co", "Co", "Co", "Co", "Co", "Co", "Co", "Co", "Co", "Co", "Co", "Co", "Co", "Co", "Co", "Co", "Co", "Co", "Co", "Co", "Co", "Co", "Co", "Co", "Co", "Co", "Co", "Co", "Co", "Co", "Co", "Co", "Co", "Co", "Co", "Co", "Co", "Co", "Co", "Co", "Co", "Co", "Co", "Co", "Co", "Co", "Co", "Co", "Co", "Co", "Co", "Co", "Co", "Co", "Co", "Co", "Co", "Co", "Co", "Co", "Co", "Co", "Co", "Co", "Co", "Co", "Co", "Co", "Co", "Ge"], "cell": [[7.0276, 0.0, 0.0], [0.0, 7.857096, 0.0], [-1.7569, -0.78571, 17.805987]], "positions": [[1.754994, 3.109462, 14.089035], [3.511708, 4.645542, 14.655659], [1.755179, 6.205536, 15.582247], [1.755527, 3.923943, 16.342099], [3.537372, 5.475387, 17.04759], [5.267652, -0.787658, 17.84174], [1.761539, 1.584152, 0.88325], [3.513202, 3.139357, 1.587776], [3.517829, 0.831652, 2.40388], [1.754172, 2.409494, 3.261953], [3.511027, 3.970064, 3.778009], [1.753752, 5.456477, 12.982327], [1.754905, 3.120057, 11.874292], [3.512676, 4.653469, 11.313623], [3.489512, 2.34117, 10.430317], [1.755625, 3.935944, 9.61745], [1.755434, 1.579831, 8.839829], [3.506306, 3.139235, 8.1284], [1.757326, 4.769651, 7.322732], [1.75548, 2.408222, 6.422536], [3.501729, 3.977126, 5.941163], [3.503492, 1.556168, 4.840154], [3.367313, 6.998817, 14.121307], [5.269621, 0.841476, 14.984191], [3.493431, 2.335766, 15.540858], [3.494445, -0.004165, 16.357534], [5.269437, 1.593416, 17.166937], [0.00154, 3.146787, 17.878684], [3.512649, 5.513593, 0.855666], [5.274431, 7.061427, 1.567481], [5.267846, 4.762898, 2.401928], [3.514304, 6.336215, 3.248175], [5.273483, 0.030662, 3.776805], [3.459314, 1.599011, 12.98039], [3.358581, 7.007426, 11.828304], [5.268791, 0.853493, 10.962125], [5.268959, 6.254298, 10.520973], [3.487146, 0.010287, 9.59047], [3.53675, 5.49628, 8.888311], [5.269262, 7.063778, 8.166607], [3.500884, 0.84292, 7.277662], [3.516793, 6.331905, 6.463324], [5.269333, 0.030075, 5.948951], [5.267772, 5.493509, 4.859011], [5.269249, 3.081839, 14.084671], [-0.001542, 4.64501, 14.657798], [5.267827, 6.250397, 15.446998], [5.268263, 3.927107, 16.312866], [-0.027367, 5.473866, 17.044826], [1.756088, -0.800558, 17.884622], [5.262169, 1.585652, 0.880239], [-0.00344, 3.14751, 1.618184], [-0.007283, 0.830169, 2.38412], [5.269802, 2.406784, 3.274644], [-0.00054, 3.977745, 3.791021], [5.271576, 5.337274, 12.981621], [5.269283, 3.087618, 11.869477], [-0.003025, 4.653306, 11.309788], [0.020511, 2.34052, 10.430907], [5.268598, 3.94243, 9.641985], [5.268642, 1.621402, 8.749288], [0.004354, 3.137581, 8.131631], [5.267333, 4.760369, 7.314879], [5.26842, 2.425964, 6.365773], [0.009665, 3.9781, 5.949756], [0.007802, 1.558293, 4.836684], [0.142203, 6.998263, 14.122627], [1.754888, 0.783136, 14.72255], [0.016707, 2.335926, 15.541989], [0.015758, -0.005048, 16.359287], [1.754754, 1.555251, 17.086832], [3.508366, 3.146696, 17.877013], [-0.002992, 5.505951, 0.854918], [1.748821, 7.058605, 1.559462], [1.756022, 4.765236, 2.402153], [-0.004477, 6.332525, 3.246698], [1.750881, 0.032984, 3.752987], [0.050625, 1.597848, 12.981011], [0.151194, 7.007594, 11.829365], [1.754645, 0.796358, 11.240183], [1.753905, 6.203421, 10.383905], [0.022894, 0.01065, 9.590001], [-0.026274, 5.495668, 8.88575], [1.755332, 7.049198, 8.114269], [0.01007, 0.843335, 7.276473], [-0.00658, 6.332193, 6.461194], [1.756029, 0.023155, 5.917515], [1.757135, 5.503797, 4.856118], [5.26791, -0.135116, 12.964696]]}, "relaxed_by_dft_angstrom": {"symbols": ["Co", "Co", "Co", "Co", "Co", "Co", "Co", "Co", "Co", "Co", "Co", "Co", "Co", "Co", "Co", "Co", "Co", "Co", "Co", "Co", "Co", "Co", "Co", "Co", "Co", "Co", "Co", "Co", "Co", "Co", "Co", "Co", "Co", "Co", "Co", "Co", "Co", "Co", "Co", "Co", "Co", "Co", "Co", "Co", "Co", "Co", "Co", "Co", "Co", "Co", "Co", "Co", "Co", "Co", "Co", "Co", "Co", "Co", "Co", "Co", "Co", "Co", "Co", "Co", "Co", "Co", "Co", "Co", "Co", "Co", "Co", "Co", "Co", "Co", "Co", "Co", "Co", "Co", "Co", "Co", "Co", "Co", "Co", "Co", "Co", "Co", "Co", "Co", "Ge"], "cell": [[7.0276, 0.0, 0.0], [0.0, 7.857096, 0.0], [-1.7569, -0.78571, 17.805987]], "positions": [[1.755167, 3.100137, 14.084758], [3.505162, 4.647996, 14.649412], [1.755245, 6.205321, 15.567775], [1.755267, 3.919809, 16.340694], [3.532541, 5.477219, 17.049556], [5.26819, -0.785271, 17.845044], [1.760511, 1.589446, 0.879923], [3.513015, 3.140985, 1.583472], [3.515281, 0.836687, 2.409162], [1.751301, 2.413805, 3.262975], [3.512405, 3.967552, 3.776884], [1.754583, 5.44343, 12.988208], [1.755381, 3.112252, 11.87475], [3.507059, 4.656842, 11.323005], [3.490908, 2.338188, 10.432707], [1.755046, 3.929916, 9.614217], [1.755072, 1.580052, 8.839641], [3.506233, 3.143032, 8.129462], [1.75617, 4.77052, 7.320335], [1.756951, 2.412662, 6.421929], [3.503979, 3.97757, 5.939837], [3.505519, 1.558306, 4.83951], [3.367635, 7.001917, 14.131887], [5.269449, 0.832798, 14.957947], [3.495883, 2.331453, 15.533384], [3.489932, 0.001839, 16.354105], [5.269325, 1.584959, 17.148553], [0.001202, 3.149388, 17.875796], [3.512215, 5.516558, 0.853428], [5.272019, 7.064698, 1.564783], [5.268008, 4.766719, 2.40503], [3.51345, 6.337699, 3.25686], [5.273698, 0.033707, 3.773327], [3.484104, 1.600156, 12.981488], [3.354431, 7.013662, 11.81806], [5.268408, 0.85401, 10.968196], [5.26925, 6.252875, 10.525642], [3.483054, 0.017096, 9.591642], [3.532726, 5.497276, 8.886382], [5.269804, 7.067189, 8.170475], [3.503832, 0.844355, 7.277265], [3.515543, 6.334531, 6.471824], [5.267057, 0.031823, 5.947704], [5.268404, 5.49823, 4.860849], [5.268675, 3.084501, 14.093112], [0.005021, 4.647736, 14.648841], [5.2684, 6.246198, 15.448496], [5.268627, 3.927632, 16.320176], [-0.022723, 5.475804, 17.046702], [1.75548, -0.79202, 17.883765], [5.263236, 1.590347, 0.878113], [-0.0028, 3.149164, 1.607155], [-0.005115, 0.832725, 2.38976], [5.27281, 2.410805, 3.271191], [-0.002353, 3.976857, 3.788052], [5.268732, 5.275957, 12.985003], [5.26854, 3.09345, 11.86626], [0.002735, 4.656839, 11.322926], [0.019453, 2.337739, 10.434903], [5.268861, 3.938982, 9.637425], [5.26932, 1.616977, 8.757965], [0.004227, 3.14128, 8.132245], [5.268449, 4.763858, 7.31308], [5.267526, 2.424873, 6.382202], [0.006612, 3.975421, 5.946746], [0.005102, 1.557123, 4.839055], [0.141933, 7.001579, 14.132776], [1.754881, 0.787049, 14.704021], [0.014243, 2.332007, 15.533725], [0.020213, 0.001611, 16.354856], [1.754701, 1.557238, 17.081487], [3.508985, 3.149519, 17.874675], [-0.00222, 5.510968, 0.856663], [1.751603, 7.062883, 1.558232], [1.755771, 4.768198, 2.405956], [-0.003574, 6.336293, 3.252008], [1.750145, 0.034169, 3.756299], [0.025665, 1.599912, 12.981968], [0.155986, 7.014498, 11.818378], [1.755506, 0.804647, 11.254731], [1.754807, 6.194208, 10.397896], [0.027161, 0.017838, 9.591659], [-0.022247, 5.496964, 8.885373], [1.754568, 7.053799, 8.119611], [0.006986, 0.844993, 7.273298], [-0.00422, 6.335713, 6.468283], [1.757767, 0.029019, 5.924064], [1.756028, 5.503187, 4.855763], [5.268805, -0.187779, 12.957749]]}}, {"cell": "clean Σ5(310) tilt boundary", "dft_version": "0.2.0", "k_mesh": [5, 4, 2], "energy_eV": -492618.604804432, "stress_GPa": [[0.0488, 0.0481, -0.0132], [0.0481, 1.1617, 0.0395], [-0.0132, 0.0395, 0.5342]], "total_site_moment_bohr_magnetons": 187.54, "start_made_by": "relaxation in the learned potential PET-OMat", "start_angstrom": {"symbols": ["Co", "Co", "Co", "Co", "Co", "Co", "Co", "Co", "Co", "Co", "Co", "Co", "Co", "Co", "Co", "Co", "Co", "Co", "Co", "Co", "Co", "Co", "Co", "Co", "Co", "Co", "Co", "Co", "Co", "Co", "Co", "Co", "Co", "Co", "Co", "Co", "Co", "Co", "Co", "Co", "Co", "Co", "Co", "Co", "Co", "Co", "Co", "Co", "Co", "Co", "Co", "Co", "Co", "Co", "Co", "Co", "Co", "Co", "Co", "Co", "Co", "Co", "Co", "Co", "Co", "Co", "Co", "Co", "Co", "Co", "Co", "Co", "Co", "Co", "Co", "Co", "Co", "Co", "Co", "Co", "Co", "Co", "Co", "Co", "Co", "Co", "Co", "Co", "Co", "Co", "Co", "Co", "Co", "Co", "Co", "Co"], "cell": [[3.5138, 5.555806, 0.0], [-7.0276, 5.555806, 0.0], [0.0, 1.111161, 18.178242]], "positions": [[-2.636704, 10.810594, 14.196378], [-0.879789, 6.961, 14.578898], [-2.636742, 8.63243, 15.111154], [-4.393464, 4.709042, 15.663759], [-6.150515, 6.427801, 16.287619], [-0.879741, 8.071929, 16.793511], [-2.636578, 9.732866, 17.362056], [-4.393451, 5.840292, 17.896879], [-2.637217, 6.413641, 0.308053], [-0.88029, 8.076872, 0.842876], [-2.637127, 9.737809, 1.411421], [-0.880153, 5.826131, 1.917313], [-2.637203, 7.544891, 2.541173], [-0.880126, 9.177308, 3.093778], [-6.150879, 5.292933, 3.626034], [-0.880163, 6.999144, 4.008554], [-2.636998, 7.456499, 13.091003], [-0.879883, 9.191153, 13.092301], [-2.636728, 10.813626, 11.986656], [-0.880039, 6.962441, 11.600728], [-2.63668, 8.631593, 11.071899], [-4.393859, 4.705992, 10.527777], [-2.637061, 6.431985, 9.886999], [-0.880114, 8.075699, 9.394376], [-2.636754, 9.734039, 8.810556], [-4.393606, 5.821948, 8.317933], [-2.636809, 7.547941, 7.677155], [-0.880188, 9.178145, 7.133033], [-6.150629, 5.291491, 6.604204], [-0.88014, 6.996112, 6.218275], [-2.636985, 8.618585, 5.112631], [-4.39367, 4.797433, 5.113929], [0.877096, 5.254789, 14.196378], [-4.393589, 6.961, 14.578898], [0.877058, 3.076624, 15.111154], [-4.393464, 10.264847, 15.663759], [0.877085, 6.427801, 16.287619], [-4.393541, 8.071929, 16.793511], [0.877222, 4.177061, 17.362056], [2.634149, 5.840292, 17.896879], [-6.151017, 6.413641, 0.308053], [-4.39409, 8.076872, 0.842876], [0.876673, 4.182003, 1.411421], [-4.393953, 5.826131, 1.917313], [0.876597, 1.989085, 2.541173], [-4.393926, 9.177308, 3.093778], [0.876721, 5.292933, 3.626034], [-4.393963, 6.999144, 4.008554], [-6.150798, 7.456499, 13.091003], [-4.393683, 9.191153, 13.092301], [0.877072, 5.257821, 11.986656], [-4.393839, 6.962441, 11.600728], [0.87712, 3.075787, 11.071899], [-4.393859, 10.261798, 10.527777], [-6.150861, 6.431985, 9.886999], [-4.393914, 8.075699, 9.394376], [0.877046, 4.178233, 8.810556], [2.633994, 5.821948, 8.317933], [0.876991, 1.992135, 7.677155], [-4.393988, 9.178145, 7.133033], [0.876971, 5.291491, 6.604204], [-4.39394, 6.996112, 6.218275], [0.876815, 3.062779, 5.112631], [2.63393, 4.797433, 5.113929], [-2.636704, 5.254789, 14.196378], [2.634011, 6.961, 14.578898], [-2.636742, 3.076624, 15.111154], [-0.879664, 4.709042, 15.663759], [-2.636715, 6.427801, 16.287619], [-0.879741, 2.516124, 16.793511], [-2.636578, 4.177061, 17.362056], [-0.879651, 5.840292, 17.896879], [0.876583, 6.413641, 0.308053], [-0.88029, 2.521066, 0.842876], [-2.637127, 4.182003, 1.411421], [2.633647, 5.826131, 1.917313], [0.876597, 7.544891, 2.541173], [-0.880126, 3.621503, 3.093778], [-2.637079, 5.292933, 3.626034], [-0.880163, 1.443338, 4.008554], [0.876802, 7.456499, 13.091003], [-0.879883, 3.635347, 13.092301], [-2.636728, 5.257821, 11.986656], [2.633761, 6.962441, 11.600728], [-2.63668, 3.075787, 11.071899], [-0.880059, 4.705992, 10.527777], [0.876739, 6.431985, 9.886999], [-0.880114, 2.519893, 9.394376], [-2.636754, 4.178233, 8.810556], [-0.879806, 5.821948, 8.317933], [0.876991, 7.547941, 7.677155], [-0.880188, 3.62234, 7.133033], [-2.636829, 5.291491, 6.604204], [-0.88014, 1.440306, 6.218275], [-2.636985, 3.062779, 5.112631], [-0.87987, 4.797433, 5.113929]]}, "relaxed_by_dft_angstrom": {"symbols": ["Co", "Co", "Co", "Co", "Co", "Co", "Co", "Co", "Co", "Co", "Co", "Co", "Co", "Co", "Co", "Co", "Co", "Co", "Co", "Co", "Co", "Co", "Co", "Co", "Co", "Co", "Co", "Co", "Co", "Co", "Co", "Co", "Co", "Co", "Co", "Co", "Co", "Co", "Co", "Co", "Co", "Co", "Co", "Co", "Co", "Co", "Co", "Co", "Co", "Co", "Co", "Co", "Co", "Co", "Co", "Co", "Co", "Co", "Co", "Co", "Co", "Co", "Co", "Co", "Co", "Co", "Co", "Co", "Co", "Co", "Co", "Co", "Co", "Co", "Co", "Co", "Co", "Co", "Co", "Co", "Co", "Co", "Co", "Co", "Co", "Co", "Co", "Co", "Co", "Co", "Co", "Co", "Co", "Co", "Co", "Co"], "cell": [[3.5138, 5.555806, 0.0], [-7.0276, 5.555806, 0.0], [0.0, 1.111161, 18.178242]], "positions": [[-2.636446, 10.809522, 14.195969], [-0.879503, 6.940236, 14.581838], [-2.636291, 8.62345, 15.123669], [-4.393398, 4.700156, 15.673595], [-6.150312, 6.422511, 16.290955], [-0.879608, 8.066246, 16.784538], [-2.636683, 9.733011, 17.356532], [-4.393758, 5.841734, 17.901857], [-2.63691, 6.412199, 0.303075], [-0.880185, 8.076727, 0.8484], [-2.63726, 9.743492, 1.420394], [-0.880355, 5.831422, 1.913977], [-2.63727, 7.553777, 2.531337], [-0.880577, 9.186288, 3.081263], [-6.151165, 5.313697, 3.623094], [-0.880422, 7.000217, 4.008963], [-2.636435, 7.434305, 13.09108], [-0.879287, 9.23445, 13.08801], [-2.636367, 10.818494, 11.985196], [-0.879501, 6.948737, 11.59576], [-2.636293, 8.628003, 11.05985], [-4.393476, 4.69969, 10.51775], [-2.636699, 6.430099, 9.886192], [-0.87992, 8.073597, 9.393431], [-2.636948, 9.736141, 8.811501], [-4.393969, 5.823833, 8.31874], [-2.637192, 7.554242, 7.687182], [-0.880575, 9.181736, 7.145081], [-6.151167, 5.305195, 6.609172], [-0.8805, 6.991244, 6.219736], [-2.637581, 8.575288, 5.116922], [-4.394232, 4.819628, 5.113852], [0.877354, 5.253716, 14.195969], [-4.393303, 6.940236, 14.581838], [0.877509, 3.067644, 15.123669], [-4.393398, 10.255962, 15.673595], [0.877288, 6.422511, 16.290955], [-4.393408, 8.066246, 16.784538], [0.877117, 4.177205, 17.356532], [2.633842, 5.841734, 17.901857], [-6.15071, 6.412199, 0.303075], [-4.393985, 8.076727, 0.8484], [0.87654, 4.187686, 1.420394], [-4.394155, 5.831422, 1.913977], [0.87653, 1.997971, 2.531337], [-4.394377, 9.186288, 3.081263], [0.876435, 5.313697, 3.623094], [-4.394222, 7.000217, 4.008963], [-6.150235, 7.434305, 13.09108], [-4.393087, 9.23445, 13.08801], [0.877433, 5.262688, 11.985196], [-4.393301, 6.948737, 11.59576], [0.877507, 3.072197, 11.05985], [-4.393476, 10.255496, 10.51775], [-6.150499, 6.430099, 9.886192], [-4.39372, 8.073597, 9.393431], [0.876852, 4.180335, 8.811501], [2.633631, 5.823833, 8.31874], [0.876608, 1.998436, 7.687182], [-4.394375, 9.181736, 7.145081], [0.876433, 5.305195, 6.609172], [-4.3943, 6.991244, 6.219736], [0.876219, 3.019482, 5.116922], [2.633368, 4.819628, 5.113852], [-2.636446, 5.253716, 14.195969], [2.634297, 6.940236, 14.581838], [-2.636291, 3.067644, 15.123669], [-0.879598, 4.700156, 15.673595], [-2.636512, 6.422511, 16.290955], [-0.879608, 2.51044, 16.784538], [-2.636683, 4.177205, 17.356532], [-0.879958, 5.841734, 17.901857], [0.87689, 6.412199, 0.303075], [-0.880185, 2.520921, 0.8484], [-2.63726, 4.187686, 1.420394], [2.633445, 5.831422, 1.913977], [0.87653, 7.553777, 2.531337], [-0.880577, 3.630482, 3.081263], [-2.637365, 5.313697, 3.623094], [-0.880422, 1.444411, 4.008963], [0.877365, 7.434305, 13.09108], [-0.879287, 3.678644, 13.08801], [-2.636367, 5.262688, 11.985196], [2.634299, 6.948737, 11.59576], [-2.636293, 3.072197, 11.05985], [-0.879676, 4.69969, 10.51775], [0.877101, 6.430099, 9.886192], [-0.87992, 2.517791, 9.393431], [-2.636948, 4.180335, 8.811501], [-0.880169, 5.823833, 8.31874], [0.876608, 7.554242, 7.687182], [-0.880575, 3.62593, 7.145081], [-2.637367, 5.305195, 6.609172], [-0.8805, 1.435438, 6.219736], [-2.637581, 3.019482, 5.116922], [-0.880432, 4.819628, 5.113852]]}}, {"cell": "Σ5(310) tilt boundary with one Ge", "site": "in place of one Co, 0.1 Å from site 3, with like sites only 2.21 Å apart, 10 neighbours at 2.27–2.66 Å and the next at 3.35", "energy_from_the_grain_eV": -0.437, "dft_version": "0.2.0", "k_mesh": [5, 4, 2], "energy_eV": -491790.1576598018, "stress_GPa": [[-0.472, 0.0423, -0.0165], [0.0423, 0.5741, -0.0313], [-0.0165, -0.0313, -0.2332]], "total_site_moment_bohr_magnetons": 184.72, "start_made_by": "relaxation in the learned potential PET-OMat", "start_angstrom": {"symbols": ["Co", "Co", "Co", "Co", "Co", "Co", "Co", "Co", "Co", "Co", "Co", "Co", "Co", "Co", "Co", "Co", "Co", "Co", "Co", "Co", "Co", "Co", "Co", "Co", "Co", "Co", "Co", "Co", "Co", "Co", "Co", "Co", "Co", "Co", "Co", "Co", "Co", "Co", "Co", "Co", "Co", "Co", "Co", "Co", "Co", "Co", "Co", "Co", "Co", "Co", "Co", "Co", "Co", "Co", "Co", "Co", "Co", "Co", "Co", "Co", "Co", "Co", "Co", "Co", "Ge", "Co", "Co", "Co", "Co", "Co", "Co", "Co", "Co", "Co", "Co", "Co", "Co", "Co", "Co", "Co", "Co", "Co", "Co", "Co", "Co", "Co", "Co", "Co", "Co", "Co", "Co", "Co", "Co", "Co", "Co", "Co"], "cell": [[3.5138, 5.555806, 0.0], [-7.0276, 5.555806, 0.0], [0.0, 1.111161, 18.178242]], "positions": [[-2.631108, 10.816055, 14.199107], [-0.853357, 6.976632, 14.603091], [-2.631939, 8.634394, 15.126689], [-4.428138, 4.702929, 15.738557], [-6.15752, 6.424253, 16.306404], [-0.877924, 8.06681, 16.801955], [-2.636924, 9.733273, 17.36349], [-4.397794, 5.848051, 17.918129], [-2.638258, 6.410941, 0.31052], [-0.882345, 8.080452, 0.861048], [-2.638039, 9.745632, 1.430963], [-0.879981, 5.838162, 1.926057], [-2.636457, 7.562687, 2.547736], [-0.878152, 9.192063, 3.089129], [-6.151509, 5.318988, 3.628933], [-0.876066, 7.006974, 4.014131], [-2.644043, 7.415452, 13.094317], [-0.901649, 9.198547, 13.052776], [-2.627957, 10.824499, 11.985467], [-0.876403, 6.958765, 11.574845], [-2.633722, 8.629903, 11.071591], [-4.393591, 4.701735, 10.510344], [-2.635164, 6.437086, 9.873263], [-0.879965, 8.079901, 9.387428], [-2.637509, 9.739322, 8.811392], [-4.394623, 5.829269, 8.314906], [-2.635656, 7.564678, 7.676626], [-0.877526, 9.18875, 7.144271], [-6.151419, 5.30981, 6.611107], [-0.875408, 6.99811, 6.221467], [-2.636631, 8.579928, 5.118633], [-4.39472, 4.826915, 5.117046], [0.876968, 5.257173, 14.200803], [-4.424544, 6.981276, 14.611261], [0.87568, 3.067154, 15.1226], [-4.392443, 10.256985, 15.675333], [0.886477, 6.427431, 16.302001], [-4.39653, 8.072436, 16.800328], [0.876255, 4.175152, 17.364673], [2.633297, 5.837864, 17.916316], [-6.151054, 6.415401, 0.31785], [-4.392367, 8.076341, 0.870223], [0.878994, 4.190628, 1.42998], [-4.392921, 5.835688, 1.927277], [0.875656, 2.00367, 2.540214], [-4.394901, 9.192315, 3.08978], [0.876898, 5.320167, 3.629119], [-4.395924, 7.006543, 4.014351], [-6.141332, 7.437253, 13.080519], [-4.384267, 9.238885, 13.087426], [0.874117, 5.266804, 11.987574], [-4.39552, 6.963189, 11.566233], [0.873618, 3.080318, 11.051669], [-4.391539, 10.257126, 10.521926], [-6.151946, 6.433308, 9.881994], [-4.391179, 8.082061, 9.385432], [0.879349, 4.186166, 8.808674], [2.634683, 5.826648, 8.318821], [0.877166, 2.004678, 7.687504], [-4.394362, 9.187792, 7.142256], [0.877488, 5.312276, 6.608709], [-4.395886, 6.996778, 6.222055], [0.877596, 3.025686, 5.120337], [2.634109, 4.828074, 5.116898], [-2.639882, 5.228856, 14.20703], [2.640264, 6.939896, 14.579433], [-2.63348, 3.021892, 15.170711], [-0.84416, 4.709246, 15.737926], [-2.636404, 6.440929, 16.334088], [-0.875607, 2.51227, 16.794654], [-2.634946, 4.1822, 17.381246], [-0.87389, 5.846643, 17.919147], [0.880955, 6.416368, 0.3156], [-0.87798, 2.524991, 0.858817], [-2.636206, 4.192709, 1.431556], [2.634209, 5.835172, 1.924034], [0.878548, 7.55996, 2.538205], [-0.879502, 3.637042, 3.088245], [-2.636322, 5.321565, 3.631714], [-0.880222, 1.45148, 4.015078], [0.878345, 7.432933, 13.087065], [-0.861257, 3.648289, 13.057882], [-2.637052, 5.278282, 11.942563], [2.635365, 6.947963, 11.592473], [-2.630696, 3.07409, 11.055443], [-0.878051, 4.704883, 10.509578], [0.880426, 6.43278, 9.884498], [-0.878662, 2.521733, 9.390512], [-2.635075, 4.185683, 8.808939], [-0.877258, 5.829933, 8.313822], [0.878781, 7.56042, 7.687957], [-0.878971, 3.632295, 7.145485], [-2.636375, 5.313691, 6.608422], [-0.878454, 1.441262, 6.223703], [-2.636448, 3.026685, 5.120693], [-0.879156, 4.826441, 5.117419]]}, "relaxed_by_dft_angstrom": {"symbols": ["Co", "Co", "Co", "Co", "Co", "Co", "Co", "Co", "Co", "Co", "Co", "Co", "Co", "Co", "Co", "Co", "Co", "Co", "Co", "Co", "Co", "Co", "Co", "Co", "Co", "Co", "Co", "Co", "Co", "Co", "Co", "Co", "Co", "Co", "Co", "Co", "Co", "Co", "Co", "Co", "Co", "Co", "Co", "Co", "Co", "Co", "Co", "Co", "Co", "Co", "Co", "Co", "Co", "Co", "Co", "Co", "Co", "Co", "Co", "Co", "Co", "Co", "Co", "Co", "Ge", "Co", "Co", "Co", "Co", "Co", "Co", "Co", "Co", "Co", "Co", "Co", "Co", "Co", "Co", "Co", "Co", "Co", "Co", "Co", "Co", "Co", "Co", "Co", "Co", "Co", "Co", "Co", "Co", "Co", "Co", "Co"], "cell": [[3.5138, 5.555806, 0.0], [-7.0276, 5.555806, 0.0], [0.0, 1.111161, 18.178242]], "positions": [[-2.621954, 10.823498, 14.202502], [-0.852912, 6.988093, 14.606792], [-2.631412, 8.642151, 15.123485], [-4.423564, 4.708141, 15.735388], [-6.157802, 6.429777, 16.310213], [-0.875779, 8.067989, 16.808698], [-2.636382, 9.731214, 17.366121], [-4.398644, 5.849592, 17.919713], [-2.63952, 6.412393, 0.310664], [-0.881851, 8.081606, 0.862817], [-2.637705, 9.745659, 1.435385], [-0.879168, 5.837901, 1.926346], [-2.63761, 7.559939, 2.546105], [-0.880131, 9.192023, 3.09149], [-6.150957, 5.317525, 3.630184], [-0.877453, 7.008057, 4.014568], [-2.648637, 7.385412, 13.101393], [-0.942472, 9.198653, 13.028401], [-2.641198, 10.82476, 11.980713], [-0.870947, 6.960811, 11.577352], [-2.641687, 8.621584, 11.075928], [-4.407989, 4.700003, 10.512551], [-2.637526, 6.435427, 9.876452], [-0.885402, 8.07626, 9.388585], [-2.639629, 9.735154, 8.808215], [-4.395595, 5.825399, 8.313856], [-2.636818, 7.558679, 7.679764], [-0.879791, 9.187515, 7.144883], [-6.150543, 5.307288, 6.609943], [-0.877292, 6.998617, 6.222219], [-2.637195, 8.578135, 5.115676], [-4.394188, 4.827671, 5.118094], [0.875662, 5.271915, 14.204612], [-4.423427, 6.991329, 14.621477], [0.877873, 3.075894, 15.120782], [-4.388812, 10.258743, 15.678343], [0.888463, 6.42702, 16.310237], [-4.399763, 8.077624, 16.805063], [0.877244, 4.178828, 17.36685], [2.636458, 5.841062, 17.916527], [-6.149015, 6.417727, 0.319084], [-4.392652, 8.08075, 0.870012], [0.87898, 4.190011, 1.432281], [-4.393972, 5.83687, 1.927088], [0.877766, 2.003536, 2.546116], [-4.394456, 9.191348, 3.093527], [0.877373, 5.318482, 3.629472], [-4.393857, 7.005035, 4.016404], [-6.14199, 7.429736, 13.08287], [-4.377134, 9.244869, 13.086998], [0.883455, 5.273529, 11.98752], [-4.401684, 6.960031, 11.570515], [0.880387, 3.078564, 11.054407], [-4.392493, 10.260343, 10.506278], [-6.151783, 6.432762, 9.87622], [-4.391946, 8.078209, 9.385746], [0.880893, 4.182787, 8.802822], [2.635677, 5.826663, 8.312485], [0.876973, 2.002119, 7.683288], [-4.393623, 9.186235, 7.13865], [0.876864, 5.310605, 6.608959], [-4.396032, 6.99639, 6.223343], [0.876428, 3.026763, 5.118691], [2.633963, 4.832648, 5.117572], [-2.646863, 5.20683, 14.197393], [2.64071, 6.939718, 14.585416], [-2.632873, 3.022702, 15.176593], [-0.848528, 4.718058, 15.72842], [-2.636277, 6.440567, 16.320392], [-0.873525, 2.516521, 16.799632], [-2.633969, 4.183995, 17.387631], [-0.874913, 5.849172, 17.92007], [0.880799, 6.416075, 0.317694], [-0.876426, 2.526579, 0.862498], [-2.636324, 4.192949, 1.432087], [2.634803, 5.834003, 1.925699], [0.878354, 7.561507, 2.54216], [-0.878498, 3.636978, 3.092228], [-2.63609, 5.318354, 3.630398], [-0.881268, 1.45183, 4.014084], [0.884986, 7.450314, 13.088629], [-0.826734, 3.648684, 13.057751], [-2.635994, 5.252188, 11.930913], [2.636962, 6.951797, 11.585394], [-2.632505, 3.067593, 11.051315], [-0.864382, 4.706146, 10.511599], [0.881163, 6.43153, 9.878704], [-0.874511, 2.521651, 9.386746], [-2.636451, 4.183077, 8.808013], [-0.878431, 5.827237, 8.313974], [0.877713, 7.558308, 7.686841], [-0.880374, 3.632449, 7.144116], [-2.636223, 5.309706, 6.609813], [-0.880298, 1.444337, 6.222238], [-2.63613, 3.027264, 5.120854], [-0.878996, 4.829339, 5.117462]]}}, {"cell": "Σ5(310) tilt boundary with one Ge", "site": "in place of one Co, 0.0 Å from site 1, 10 neighbours at 2.39–2.54 Å and the next at 3.39", "energy_from_the_grain_eV": -0.431, "dft_version": "0.2.0", "k_mesh": [5, 4, 2], "energy_eV": -491790.1540489747, "stress_GPa": [[-0.3869, 0.0437, -0.015], [0.0437, 0.6714, -0.0085], [-0.015, -0.0085, -0.1551]], "total_site_moment_bohr_magnetons": 184.68, "start_made_by": "relaxation in the learned potential PET-OMat", "start_angstrom": {"symbols": ["Co", "Co", "Co", "Co", "Co", "Co", "Co", "Co", "Co", "Co", "Co", "Co", "Co", "Co", "Co", "Co", "Co", "Co", "Co", "Co", "Co", "Co", "Co", "Co", "Co", "Co", "Co", "Co", "Co", "Co", "Co", "Co", "Co", "Co", "Co", "Co", "Co", "Co", "Co", "Co", "Co", "Co", "Co", "Co", "Co", "Co", "Co", "Co", "Co", "Co", "Co", "Co", "Co", "Co", "Co", "Co", "Co", "Co", "Co", "Co", "Co", "Co", "Co", "Co", "Co", "Co", "Co", "Co", "Co", "Co", "Co", "Co", "Co", "Co", "Co", "Co", "Co", "Co", "Co", "Co", "Ge", "Co", "Co", "Co", "Co", "Co", "Co", "Co", "Co", "Co", "Co", "Co", "Co", "Co", "Co", "Co"], "cell": [[3.5138, 5.555806, 0.0], [-7.0276, 5.555806, 0.0], [0.0, 1.111161, 18.178242]], "positions": [[-2.64232, 10.813444, 14.202628], [-0.896707, 6.926563, 14.632405], [-2.638171, 8.624913, 15.129293], [-4.400892, 4.7071, 15.684549], [-6.151911, 6.42661, 16.297344], [-0.884032, 8.068057, 16.798425], [-2.636122, 9.734481, 17.368622], [-4.39205, 5.840583, 17.91847], [-2.639228, 6.411065, 0.312362], [-0.879789, 8.078593, 0.860343], [-2.635508, 9.745168, 1.428743], [-0.88016, 5.833419, 1.921949], [-2.636791, 7.556193, 2.538006], [-0.880789, 9.18908, 3.08847], [-6.152176, 5.318468, 3.628015], [-0.879555, 7.003978, 4.014132], [-2.622237, 7.425924, 13.095419], [-0.941446, 9.292068, 13.092379], [-2.642361, 10.823684, 11.988862], [-0.89675, 6.935901, 11.552573], [-2.638197, 8.630927, 11.064158], [-4.400742, 4.708124, 10.517915], [-2.63482, 6.433465, 9.897135], [-0.885302, 8.077897, 9.388469], [-2.635149, 9.740426, 8.810361], [-4.392064, 5.825357, 8.312269], [-2.63875, 7.556354, 7.687913], [-0.87934, 9.185214, 7.142683], [-6.150044, 5.309768, 6.610306], [-0.878809, 6.994465, 6.223436], [-2.636824, 8.578695, 5.120161], [-4.396305, 4.824285, 5.115573], [0.891423, 5.246474, 14.208719], [-4.39503, 6.941355, 14.575071], [0.886345, 3.082453, 15.124148], [-4.38674, 10.258514, 15.691083], [0.87838, 6.410326, 16.317346], [-4.391537, 8.061072, 16.790948], [0.879379, 4.174837, 17.368824], [2.637657, 5.84388, 17.915521], [-6.146184, 6.412389, 0.314825], [-4.392273, 8.077635, 0.856822], [0.878142, 4.190538, 1.426846], [-4.393473, 5.833832, 1.923178], [0.877413, 2.00241, 2.53798], [-4.393135, 9.190262, 3.087136], [0.877935, 5.318162, 3.627202], [-4.393599, 7.004795, 4.013134], [-6.16648, 7.43558, 13.095287], [-4.384672, 9.222774, 13.093264], [0.892001, 5.254811, 11.983332], [-4.394863, 6.950641, 11.611669], [0.887495, 3.08806, 11.068316], [-4.386449, 10.260258, 10.510184], [-6.151034, 6.436797, 9.889545], [-4.391412, 8.071689, 9.396872], [0.880299, 4.181573, 8.809802], [2.638914, 5.828405, 8.316096], [0.881297, 2.002521, 7.685397], [-4.391157, 9.18555, 7.147106], [0.877384, 5.309949, 6.612573], [-4.392701, 6.996325, 6.221138], [0.877745, 3.023374, 5.119816], [2.633412, 4.82473, 5.117693], [-2.640498, 5.245391, 14.201449], [2.654733, 6.939252, 14.639267], [-2.639673, 3.079517, 15.204445], [-0.875477, 4.700282, 15.680917], [-2.63378, 6.423979, 16.290284], [-0.874879, 2.512733, 16.801927], [-2.63799, 4.179534, 17.365391], [-0.883651, 5.84195, 17.913703], [0.877262, 6.415498, 0.314286], [-0.880485, 2.524934, 0.860517], [-2.637659, 4.192212, 1.435817], [2.635015, 5.835159, 1.922067], [0.8772, 7.5576, 2.539581], [-0.878393, 3.634102, 3.087563], [-2.636839, 5.317626, 3.631159], [-0.878941, 1.449036, 4.014202], [0.880314, 7.486668, 13.093091], [-0.825162, 3.74346, 13.091986], [-2.638822, 5.254788, 11.990035], [2.654883, 6.950107, 11.545452], [-2.639913, 3.085941, 10.986463], [-0.874857, 4.701613, 10.519675], [0.878668, 6.421012, 9.871357], [-0.873743, 2.523681, 9.38479], [-2.638067, 4.185231, 8.811746], [-0.884173, 5.826019, 8.318059], [0.877461, 7.559676, 7.687325], [-0.880379, 3.631865, 7.142781], [-2.63789, 5.312797, 6.600607], [-0.878473, 1.440769, 6.222929], [-2.636835, 3.023817, 5.120474], [-0.877107, 4.824329, 5.115927]]}, "relaxed_by_dft_angstrom": {"symbols": ["Co", "Co", "Co", "Co", "Co", "Co", "Co", "Co", "Co", "Co", "Co", "Co", "Co", "Co", "Co", "Co", "Co", "Co", "Co", "Co", "Co", "Co", "Co", "Co", "Co", "Co", "Co", "Co", "Co", "Co", "Co", "Co", "Co", "Co", "Co", "Co", "Co", "Co", "Co", "Co", "Co", "Co", "Co", "Co", "Co", "Co", "Co", "Co", "Co", "Co", "Co", "Co", "Co", "Co", "Co", "Co", "Co", "Co", "Co", "Co", "Co", "Co", "Co", "Co", "Co", "Co", "Co", "Co", "Co", "Co", "Co", "Co", "Co", "Co", "Co", "Co", "Co", "Co", "Co", "Co", "Ge", "Co", "Co", "Co", "Co", "Co", "Co", "Co", "Co", "Co", "Co", "Co", "Co", "Co", "Co", "Co"], "cell": [[3.5138, 5.555806, 0.0], [-7.0276, 5.555806, 0.0], [0.0, 1.111161, 18.178242]], "positions": [[-2.630505, 10.823562, 14.203332], [-0.901276, 6.922063, 14.634534], [-2.63613, 8.63171, 15.126806], [-4.398492, 4.707819, 15.693739], [-6.150792, 6.429922, 16.302114], [-0.886183, 8.069159, 16.802433], [-2.63646, 9.734251, 17.369883], [-4.394007, 5.841933, 17.916174], [-2.639322, 6.412952, 0.315393], [-0.88073, 8.079247, 0.860852], [-2.635447, 9.746513, 1.431295], [-0.879998, 5.834207, 1.921445], [-2.636427, 7.556842, 2.540685], [-0.881076, 9.189154, 3.089687], [-6.151839, 5.317673, 3.630179], [-0.880813, 7.003528, 4.014632], [-2.638266, 7.416287, 13.095675], [-0.933444, 9.265204, 13.095557], [-2.632213, 10.83161, 11.9877], [-0.901977, 6.92868, 11.553731], [-2.636799, 8.634998, 11.066376], [-4.399368, 4.70591, 10.509256], [-2.636791, 6.431786, 9.886405], [-0.888842, 8.076456, 9.384627], [-2.636482, 9.737799, 8.807686], [-4.393925, 5.824035, 8.312431], [-2.638766, 7.554248, 7.682465], [-0.881555, 9.186343, 7.140739], [-6.14937, 5.309105, 6.607743], [-0.877053, 6.996944, 6.223957], [-2.637111, 8.579629, 5.117372], [-4.394319, 4.827291, 5.114358], [0.886634, 5.247085, 14.20619], [-4.392045, 6.95043, 14.593507], [0.885868, 3.08763, 15.127209], [-4.383396, 10.262935, 15.689015], [0.87924, 6.408692, 16.314763], [-4.391014, 8.06865, 16.795718], [0.881019, 4.177577, 17.370659], [2.638521, 5.844221, 17.916273], [-6.14638, 6.414918, 0.315951], [-4.391829, 8.078827, 0.861414], [0.878145, 4.190154, 1.429622], [-4.393342, 5.834039, 1.924416], [0.877974, 2.00185, 2.540673], [-4.39379, 9.190545, 3.089672], [0.877983, 5.317877, 3.626638], [-4.393056, 7.005135, 4.012995], [-6.142328, 7.444629, 13.096098], [-4.366893, 9.241161, 13.092343], [0.887653, 5.255616, 11.982], [-4.392241, 6.956167, 11.59507], [0.886924, 3.091491, 11.067168], [-4.382762, 10.261673, 10.510165], [-6.149391, 6.437396, 9.884538], [-4.391001, 8.075312, 9.391766], [0.881219, 4.182007, 8.808486], [2.639165, 5.826103, 8.313739], [0.880022, 2.003075, 7.681796], [-4.391206, 9.185157, 7.141533], [0.877717, 5.307592, 6.61194], [-4.393933, 6.997016, 6.220715], [0.876949, 3.023939, 5.117705], [2.632737, 4.827776, 5.117201], [-2.647885, 5.247953, 14.203452], [2.657931, 6.939077, 14.634634], [-2.640942, 3.077011, 15.188466], [-0.881286, 4.70168, 15.689208], [-2.635589, 6.425081, 16.300852], [-0.87278, 2.514715, 16.803634], [-2.637932, 4.176957, 17.370771], [-0.881845, 5.840799, 17.914314], [0.877325, 6.414655, 0.314269], [-0.879075, 2.524293, 0.861274], [-2.638293, 4.190586, 1.432083], [2.634568, 5.83603, 1.92247], [0.876552, 7.558613, 2.541439], [-0.878393, 3.634793, 3.089268], [-2.635892, 5.316227, 3.629835], [-0.879313, 1.449988, 4.013041], [0.874915, 7.475378, 13.094233], [-0.847507, 3.716448, 13.094746], [-2.647217, 5.256117, 11.988822], [2.658843, 6.946297, 11.553163], [-2.641047, 3.081607, 11.001585], [-0.881408, 4.699677, 10.512487], [0.878885, 6.418267, 9.871499], [-0.87058, 2.522489, 9.383916], [-2.638816, 4.180152, 8.80836], [-0.882951, 5.821972, 8.315616], [0.877446, 7.559386, 7.685309], [-0.880125, 3.630714, 7.141501], [-2.637693, 5.307748, 6.606816], [-0.882021, 1.442272, 6.222018], [-2.636932, 3.025183, 5.113998], [-0.877336, 4.82712, 5.11619]]}}, {"cell": "Σ5(310) tilt boundary with one Ge", "site": "in place of one Co, 0.0 Å from site 5, 10 neighbours at 2.38–2.53 Å and the next at 2.87", "energy_from_the_grain_eV": -0.197, "dft_version": "0.2.0", "k_mesh": [5, 4, 2], "energy_eV": -491789.92104910355, "stress_GPa": [[-0.2644, 0.0431, -0.0138], [0.0431, 0.6148, 0.1991], [-0.0138, 0.1991, -0.0827]], "total_site_moment_bohr_magnetons": 184.68, "start_made_by": "relaxation in the learned potential PET-OMat", "start_angstrom": {"symbols": ["Co", "Co", "Co", "Co", "Co", "Co", "Co", "Co", "Co", "Co", "Co", "Co", "Co", "Co", "Co", "Co", "Co", "Co", "Co", "Co", "Co", "Co", "Co", "Co", "Co", "Co", "Co", "Co", "Co", "Co", "Co", "Co", "Co", "Ge", "Co", "Co", "Co", "Co", "Co", "Co", "Co", "Co", "Co", "Co", "Co", "Co", "Co", "Co", "Co", "Co", "Co", "Co", "Co", "Co", "Co", "Co", "Co", "Co", "Co", "Co", "Co", "Co", "Co", "Co", "Co", "Co", "Co", "Co", "Co", "Co", "Co", "Co", "Co", "Co", "Co", "Co", "Co", "Co", "Co", "Co", "Co", "Co", "Co", "Co", "Co", "Co", "Co", "Co", "Co", "Co", "Co", "Co", "Co", "Co", "Co", "Co"], "cell": [[3.5138, 5.555806, 0.0], [-7.0276, 5.555806, 0.0], [0.0, 1.111161, 18.178242]], "positions": [[-2.65722, 10.793461, 14.186342], [-0.88858, 6.937057, 14.565775], [-2.616725, 8.634483, 15.140184], [-4.392844, 4.633381, 15.687264], [-6.199298, 6.389024, 16.336161], [-0.874298, 8.057273, 16.792958], [-2.634984, 9.721709, 17.375005], [-4.390504, 5.831804, 17.908877], [-2.628083, 6.40671, 0.322107], [-0.874873, 8.072564, 0.858368], [-2.636379, 9.738856, 1.429058], [-0.875579, 5.827584, 1.925772], [-2.636309, 7.554477, 2.540433], [-0.878529, 9.187377, 3.088107], [-6.148258, 5.313023, 3.626964], [-0.88117, 7.003067, 4.014617], [-2.704315, 7.436414, 13.092463], [-0.891831, 9.213076, 13.08399], [-2.606545, 10.840613, 11.97192], [-0.905688, 6.968425, 11.620122], [-2.624203, 8.646311, 11.054057], [-4.38282, 4.713102, 10.501426], [-2.623879, 6.446819, 9.875139], [-0.874088, 8.085496, 9.395528], [-2.635177, 9.753116, 8.809328], [-4.391632, 5.842998, 8.317222], [-2.632837, 7.571059, 7.68448], [-0.877094, 9.195643, 7.149308], [-6.148778, 5.320808, 6.608828], [-0.876027, 7.004334, 6.222352], [-2.635471, 8.582723, 5.120204], [-4.391965, 4.826823, 5.11805], [0.876975, 5.256361, 14.191924], [-4.394024, 6.90583, 14.687587], [0.848623, 3.085058, 15.140444], [-4.400325, 10.250671, 15.687004], [0.877674, 6.413676, 16.289506], [-4.39584, 8.084717, 16.856423], [0.871229, 4.171704, 17.37807], [2.62756, 5.830619, 17.915242], [-6.158213, 6.406313, 0.322074], [-4.395562, 8.069867, 0.862314], [0.87721, 4.179821, 1.442854], [-4.393225, 5.826818, 1.91862], [0.877408, 1.99543, 2.542676], [-4.393387, 9.187249, 3.09635], [0.874929, 5.315817, 3.634113], [-4.391932, 6.999846, 4.013077], [-6.079457, 7.44867, 13.092906], [-4.383234, 9.349322, 13.001233], [0.861442, 5.280616, 11.978612], [-4.3899, 6.98374, 11.503408], [0.867588, 3.089239, 11.055031], [-4.390665, 10.276942, 10.520691], [-6.161854, 6.44705, 9.870865], [-4.392343, 8.102381, 9.37457], [0.875623, 4.197297, 8.813802], [2.626997, 5.836564, 8.314956], [0.875149, 2.016499, 7.68309], [-4.393066, 9.197051, 7.139645], [0.875079, 5.316249, 6.605047], [-4.392069, 7.004936, 6.221725], [0.877034, 3.026824, 5.11931], [2.636441, 4.830126, 5.116354], [-2.612002, 5.224758, 14.195683], [2.64501, 6.933526, 14.561419], [-2.625336, 3.048168, 15.130062], [-0.868579, 4.686572, 15.680608], [-2.585432, 6.395543, 16.336305], [-0.879888, 2.498845, 16.794847], [-2.63085, 4.16562, 17.366256], [-0.875431, 5.829945, 17.917402], [0.877892, 6.400917, 0.314381], [-0.882149, 2.51382, 0.862911], [-2.635876, 4.18351, 1.427363], [2.630165, 5.824482, 1.928003], [0.876565, 7.551921, 2.54052], [-0.880753, 3.631103, 3.090616], [-2.637561, 5.314457, 3.624843], [-0.879298, 1.447214, 4.014219], [0.876154, 7.440247, 13.090214], [-0.873389, 3.6747, 13.092374], [-2.645276, 5.271315, 11.984104], [2.658125, 6.961487, 11.628488], [-2.635109, 3.078164, 11.064404], [-0.889707, 4.718324, 10.515268], [0.879165, 6.447026, 9.896577], [-0.883516, 2.53067, 9.400532], [-2.633692, 4.194792, 8.808324], [-0.87265, 5.837698, 8.316825], [0.878058, 7.566856, 7.68999], [-0.880594, 3.637351, 7.148766], [-2.636496, 5.321274, 6.61055], [-0.881591, 1.447207, 6.222539], [-2.636747, 3.025382, 5.120821], [-0.884135, 4.827005, 5.11837]]}, "relaxed_by_dft_angstrom": {"symbols": ["Co", "Co", "Co", "Co", "Co", "Co", "Co", "Co", "Co", "Co", "Co", "Co", "Co", "Co", "Co", "Co", "Co", "Co", "Co", "Co", "Co", "Co", "Co", "Co", "Co", "Co", "Co", "Co", "Co", "Co", "Co", "Co", "Co", "Ge", "Co", "Co", "Co", "Co", "Co", "Co", "Co", "Co", "Co", "Co", "Co", "Co", "Co", "Co", "Co", "Co", "Co", "Co", "Co", "Co", "Co", "Co", "Co", "Co", "Co", "Co", "Co", "Co", "Co", "Co", "Co", "Co", "Co", "Co", "Co", "Co", "Co", "Co", "Co", "Co", "Co", "Co", "Co", "Co", "Co", "Co", "Co", "Co", "Co", "Co", "Co", "Co", "Co", "Co", "Co", "Co", "Co", "Co", "Co", "Co", "Co", "Co"], "cell": [[3.5138, 5.555806, 0.0], [-7.0276, 5.555806, 0.0], [0.0, 1.111161, 18.178242]], "positions": [[-2.672216, 10.790248, 14.199388], [-0.875344, 6.937372, 14.574794], [-2.613013, 8.630735, 15.137644], [-4.396293, 4.65187, 15.67869], [-6.18445, 6.398116, 16.327699], [-0.873195, 8.065902, 16.805094], [-2.634968, 9.721671, 17.377167], [-4.390087, 5.831923, 17.911499], [-2.627656, 6.408076, 0.323115], [-0.874554, 8.073428, 0.859522], [-2.636061, 9.737494, 1.427756], [-0.87686, 5.826527, 1.926795], [-2.636771, 7.552788, 2.540732], [-0.878251, 9.18652, 3.091179], [-6.14883, 5.311231, 3.626602], [-0.883937, 7.003226, 4.013831], [-2.653247, 7.435056, 13.092763], [-0.889525, 9.21718, 13.074964], [-2.624267, 10.840212, 11.977798], [-0.888525, 6.966725, 11.598821], [-2.629919, 8.644914, 11.060083], [-4.387951, 4.712855, 10.516261], [-2.6288, 6.446194, 9.881081], [-0.877264, 8.088678, 9.392363], [-2.635183, 9.751263, 8.809717], [-4.391737, 5.83872, 8.319381], [-2.634434, 7.569691, 7.684697], [-0.879291, 9.196381, 7.146729], [-6.149103, 5.320209, 6.610017], [-0.879188, 7.0042, 6.221777], [-2.635512, 8.583718, 5.121952], [-4.393042, 4.829881, 5.118189], [0.888764, 5.248975, 14.192773], [-4.396365, 6.925883, 14.6244], [0.847918, 3.079352, 15.142806], [-4.40303, 10.239727, 15.702967], [0.877099, 6.41459, 16.293956], [-4.393691, 8.073473, 16.848794], [0.870636, 4.170137, 17.384865], [2.632401, 5.830534, 17.914627], [-6.157938, 6.4071, 0.324152], [-4.393888, 8.069409, 0.860784], [0.876381, 4.180268, 1.43665], [-4.392457, 5.826486, 1.921627], [0.877768, 1.995602, 2.54344], [-4.395107, 9.188661, 3.094358], [0.875957, 5.314677, 3.633545], [-4.392214, 7.001849, 4.013629], [-6.13272, 7.456656, 13.092565], [-4.377349, 9.291164, 12.997793], [0.871204, 5.282313, 11.978513], [-4.392017, 6.980675, 11.540132], [0.873179, 3.090449, 11.053982], [-4.391633, 10.278037, 10.510556], [-6.155394, 6.448009, 9.874969], [-4.391428, 8.095604, 9.384345], [0.876455, 4.196096, 8.810493], [2.631035, 5.838156, 8.313797], [0.87599, 2.015175, 7.681687], [-4.393576, 9.197204, 7.143746], [0.876142, 5.317827, 6.606329], [-4.392923, 7.00605, 6.223217], [0.875954, 3.028418, 5.114992], [2.63624, 4.827056, 5.119316], [-2.608975, 5.224501, 14.209808], [2.638829, 6.936015, 14.576818], [-2.627051, 3.051098, 15.13263], [-0.861639, 4.680056, 15.683191], [-2.597835, 6.4043, 16.323114], [-0.883676, 2.502268, 16.808985], [-2.62888, 4.169935, 17.366629], [-0.879872, 5.833526, 17.91207], [0.876812, 6.402657, 0.316135], [-0.883552, 2.516896, 0.863968], [-2.636259, 4.184018, 1.429775], [2.630126, 5.825846, 1.927732], [0.876598, 7.550466, 2.543968], [-0.880418, 3.630178, 3.093459], [-2.637369, 5.311987, 3.627324], [-0.877614, 1.445142, 4.01333], [0.882368, 7.442725, 13.093749], [-0.875131, 3.690807, 13.076162], [-2.638908, 5.271244, 11.986485], [2.647115, 6.966173, 11.601049], [-2.635935, 3.080755, 11.063104], [-0.884382, 4.716011, 10.515944], [0.877319, 6.445198, 9.887011], [-0.882145, 2.532765, 9.392578], [-2.635997, 4.193751, 8.809367], [-0.877398, 5.837247, 8.316878], [0.875977, 7.568017, 7.687773], [-0.881317, 3.639014, 7.146349], [-2.637217, 5.31876, 6.611548], [-0.882501, 1.448995, 6.220934], [-2.638998, 3.025254, 5.12058], [-0.883031, 4.828591, 5.119165]]}}, {"cell": "clean Σ5(100) twist boundary", "dft_version": "0.2.0", "k_mesh": [4, 4, 2], "energy_eV": -513145.8008726877, "stress_GPa": [[2.1205, -0.0032, 0.052], [-0.0032, 2.1253, -0.1039], [0.052, -0.1039, 0.7762]], "total_site_moment_bohr_magnetons": 195.7, "start_made_by": "relaxation in the learned potential PET-OMat", "start_angstrom": {"symbols": ["Co", "Co", "Co", "Co", "Co", "Co", "Co", "Co", "Co", "Co", "Co", "Co", "Co", "Co", "Co", "Co", "Co", "Co", "Co", "Co", "Co", "Co", "Co", "Co", "Co", "Co", "Co", "Co", "Co", "Co", "Co", "Co", "Co", "Co", "Co", "Co", "Co", "Co", "Co", "Co", "Co", "Co", "Co", "Co", "Co", "Co", "Co", "Co", "Co", "Co", "Co", "Co", "Co", "Co", "Co", "Co", "Co", "Co", "Co", "Co", "Co", "Co", "Co", "Co", "Co", "Co", "Co", "Co", "Co", "Co", "Co", "Co", "Co", "Co", "Co", "Co", "Co", "Co", "Co", "Co", "Co", "Co", "Co", "Co", "Co", "Co", "Co", "Co", "Co", "Co", "Co", "Co", "Co", "Co", "Co", "Co", "Co", "Co", "Co", "Co"], "cell": [[7.453895, -2.484632, 0.0], [2.484632, 7.453895, 0.0], [0.041411, -0.082821, 18.012229]], "positions": [[7.555285, 2.411191, 14.566749], [2.457577, 2.412761, 14.564645], [2.53662, 4.83325, 14.547994], [4.999454, 2.428413, 14.39701], [7.508661, -0.006897, 14.579157], [8.761604, 3.664341, 16.238944], [3.777966, 3.635213, 16.248772], [6.243269, 1.19243, 16.242713], [1.264661, 1.160509, 16.253542], [1.291151, 3.660859, 16.351185], [2.486001, 7.464932, 0.010518], [7.440442, 0.000803, 0.009139], [7.444361, 2.511895, 0.010707], [2.500426, 2.479785, 0.010321], [2.503322, 4.995065, 0.011922], [1.223394, 1.243916, 1.786878], [1.245772, 3.738006, 1.681547], [8.720062, 3.747938, 1.788441], [3.739682, 3.717143, 1.787354], [6.204811, 1.275381, 1.787699], [2.422438, 2.496818, 3.469056], [2.486878, 4.914631, 3.468794], [2.488417, 7.46432, 3.637353], [7.458682, 0.075435, 3.467399], [7.521989, 2.493816, 3.467871], [2.769241, 5.7717, 12.472725], [7.165768, -0.792041, 12.474829], [6.664953, 2.788164, 12.49148], [8.703415, 1.23207, 12.642464], [3.291428, 2.215989, 12.460317], [6.980185, 1.015601, 10.80053], [1.482067, 2.015431, 10.790702], [8.460918, 2.968712, 10.796761], [2.963584, 3.974241, 10.785932], [7.464391, -2.47404, 10.688289], [8.698516, 1.25148, 9.016727], [3.215246, 2.239615, 9.018106], [2.741839, 5.705359, 9.016538], [7.203685, -0.715155, 9.016925], [6.733015, 2.747258, 9.015323], [2.964139, 3.974005, 7.240367], [4.972838, 2.495453, 7.345698], [6.980726, 1.01503, 7.238804], [1.48323, 2.018467, 7.239891], [8.462793, 2.970995, 7.239546], [7.170519, -0.787765, 5.558189], [6.658802, 2.782363, 5.558451], [8.699477, 1.253781, 5.389892], [3.285895, 2.209428, 5.559846], [2.773953, 5.778308, 5.559375], [2.586021, -0.073441, 14.566749], [7.426841, 4.897393, 14.564645], [5.021252, -0.136013, 14.547994], [2.514822, 7.397676, 14.39701], [5.024029, 4.962367, 14.579157], [3.792341, 1.17971, 16.238944], [6.262598, -1.33405, 16.248772], [3.758637, 6.161694, 16.242713], [6.233924, 3.645141, 16.253542], [6.260415, 6.145491, 16.351185], [4.970633, 2.495669, 0.010518], [4.95581, 4.970066, 0.009139], [2.475097, 0.027263, 0.010707], [7.469689, 4.964416, 0.010321], [4.987954, 0.025801, 0.011922], [6.192657, 3.728548, 1.786878], [6.215035, 6.222638, 1.681547], [3.750799, 1.263307, 1.788441], [6.224313, -1.25212, 1.787354], [3.720179, 6.244645, 1.787699], [7.391701, 4.98145, 3.469056], [4.97151, -0.054632, 3.468794], [4.973049, 2.495057, 3.637353], [4.97405, 5.044698, 3.467399], [2.552725, 0.009185, 3.467871], [5.253872, 0.802436, 12.472725], [4.681136, 4.177223, 12.474829], [1.69569, 0.303532, 12.49148], [3.734152, -1.252562, 12.642464], [8.260691, 4.700621, 12.460317], [4.495553, 5.984865, 10.80053], [6.451331, 4.500063, 10.790702], [3.491655, 0.48408, 10.796761], [5.448216, -0.995022, 10.785932], [4.979759, 2.495223, 10.688289], [3.729253, -1.233151, 9.016727], [8.184509, 4.724247, 9.018106], [5.226471, 0.736095, 9.016538], [4.719053, 4.254109, 9.016925], [1.763752, 0.262626, 9.015323], [5.448771, -0.995259, 7.240367], [7.45747, -2.473811, 7.345698], [4.496095, 5.984294, 7.238804], [6.452494, 4.503098, 7.239891], [3.49353, 0.486364, 7.239546], [4.685887, 4.181498, 5.558189], [1.689539, 0.297731, 5.558451], [3.730213, -1.230851, 5.389892], [8.255159, 4.69406, 5.559846], [5.258585, 0.809045, 5.559375]]}, "relaxed_by_dft_angstrom": {"symbols": ["Co", "Co", "Co", "Co", "Co", "Co", "Co", "Co", "Co", "Co", "Co", "Co", "Co", "Co", "Co", "Co", "Co", "Co", "Co", "Co", "Co", "Co", "Co", "Co", "Co", "Co", "Co", "Co", "Co", "Co", "Co", "Co", "Co", "Co", "Co", "Co", "Co", "Co", "Co", "Co", "Co", "Co", "Co", "Co", "Co", "Co", "Co", "Co", "Co", "Co", "Co", "Co", "Co", "Co", "Co", "Co", "Co", "Co", "Co", "Co", "Co", "Co", "Co", "Co", "Co", "Co", "Co", "Co", "Co", "Co", "Co", "Co", "Co", "Co", "Co", "Co", "Co", "Co", "Co", "Co", "Co", "Co", "Co", "Co", "Co", "Co", "Co", "Co", "Co", "Co", "Co", "Co", "Co", "Co", "Co", "Co", "Co", "Co", "Co", "Co"], "cell": [[7.453895, -2.484632, 0.0], [2.484632, 7.453895, 0.0], [0.041411, -0.082821, 18.012229]], "positions": [[7.574829, 2.418711, 14.557733], [2.432145, 2.408647, 14.555177], [2.541164, 4.8124, 14.54188], [4.997622, 2.438359, 14.390403], [7.501468, 0.018266, 14.568661], [8.760157, 3.667073, 16.238679], [3.775393, 3.638, 16.252567], [6.242209, 1.196888, 16.241998], [1.262055, 1.164891, 16.256473], [1.288668, 3.663792, 16.35432], [2.48478, 7.466717, 0.010639], [7.432556, 0.006865, 0.010212], [7.447611, 2.520779, 0.010316], [2.496038, 2.474037, 0.010935], [2.510206, 4.99364, 0.011153], [1.222444, 1.245851, 1.785334], [1.245297, 3.739597, 1.678866], [8.720533, 3.748169, 1.787261], [3.738557, 3.717602, 1.785328], [6.205424, 1.27712, 1.787202], [2.399749, 2.491655, 3.476951], [2.492056, 4.89271, 3.477289], [2.486952, 7.46588, 3.64385], [7.45224, 0.099365, 3.477366], [7.544876, 2.500732, 3.477572], [2.786984, 5.782823, 12.481741], [7.147217, -0.809918, 12.484297], [6.650999, 2.804309, 12.497594], [8.710272, 1.224636, 12.649071], [3.307243, 2.195138, 12.470813], [6.981502, 1.012804, 10.800795], [1.482753, 2.0117, 10.786907], [8.463848, 2.965188, 10.797476], [2.965526, 3.969527, 10.783001], [7.465246, -2.477787, 10.685154], [8.699212, 1.249433, 9.016606], [3.215365, 2.22967, 9.017033], [2.750897, 5.702629, 9.016929], [7.196454, -0.715217, 9.016311], [6.736006, 2.75362, 9.016092], [2.965117, 3.972084, 7.241911], [4.973826, 2.494118, 7.348379], [6.981194, 1.015268, 7.239984], [1.482923, 2.017292, 7.241917], [8.464552, 2.970443, 7.240043], [7.152775, -0.802818, 5.550295], [6.644372, 2.799658, 5.549956], [8.699845, 1.251672, 5.383395], [3.301175, 2.189917, 5.549879], [2.793218, 5.792469, 5.549673], [2.605566, -0.06592, 14.557733], [7.401409, 4.893279, 14.555177], [5.025795, -0.156864, 14.54188], [2.51299, 7.407622, 14.390403], [5.016837, 4.987529, 14.568661], [3.790894, 1.182442, 16.238679], [6.260024, -1.331263, 16.252567], [3.757577, 6.166151, 16.241998], [6.231318, 3.649522, 16.256473], [6.257931, 6.148423, 16.35432], [4.969412, 2.497453, 0.010639], [4.947925, 4.976129, 0.010212], [2.478348, 0.036147, 0.010316], [7.465301, 4.958669, 0.010935], [4.994838, 0.024376, 0.011153], [6.191707, 3.730483, 1.785334], [6.21456, 6.224229, 1.678866], [3.751269, 1.263538, 1.787261], [6.223189, -1.251661, 1.785328], [3.720792, 6.246383, 1.787202], [7.369012, 4.976286, 3.476951], [4.976688, -0.076554, 3.477289], [4.971583, 2.496616, 3.64385], [4.967609, 5.068629, 3.477366], [2.575613, 0.016101, 3.477572], [5.271616, 0.813559, 12.481741], [4.662586, 4.159346, 12.484297], [1.681735, 0.319677, 12.497594], [3.741009, -1.259995, 12.649071], [8.276506, 4.679769, 12.470813], [4.49687, 5.982068, 10.800795], [6.452016, 4.496331, 10.786907], [3.494584, 0.480557, 10.797476], [5.450158, -0.999736, 10.783001], [4.980614, 2.491477, 10.685154], [3.729948, -1.235199, 9.016606], [8.184628, 4.714302, 9.017033], [5.235528, 0.733366, 9.016929], [4.711823, 4.254047, 9.016311], [1.766742, 0.268989, 9.016092], [5.449749, -0.99718, 7.241911], [7.458458, -2.475146, 7.348379], [4.496562, 5.984532, 7.239984], [6.452186, 4.501924, 7.241917], [3.495288, 0.485811, 7.240043], [4.668143, 4.166445, 5.550295], [1.675108, 0.315026, 5.549956], [3.730581, -1.232959, 5.383395], [8.270438, 4.674549, 5.549879], [5.27785, 0.823206, 5.549673]]}}, {"cell": "Σ5(100) twist boundary with one Ge", "site": "in place of one Co, 0.1 Å from site 3, 10 neighbours at 2.36–2.62 Å and the next at 3.32", "energy_from_the_grain_eV": -0.343, "dft_version": "0.2.0", "k_mesh": [4, 4, 2], "energy_eV": -512317.2629832331, "stress_GPa": [[1.6588, -0.0449, -0.047], [-0.0449, 1.7734, 0.0877], [-0.047, 0.0877, 0.1838]], "total_site_moment_bohr_magnetons": 193.01, "start_made_by": "relaxation in the learned potential PET-OMat", "start_angstrom": {"symbols": ["Co", "Co", "Co", "Co", "Co", "Co", "Co", "Co", "Co", "Co", "Co", "Co", "Co", "Co", "Co", "Co", "Co", "Co", "Co", "Co", "Co", "Co", "Co", "Co", "Co", "Co", "Co", "Co", "Co", "Co", "Co", "Co", "Co", "Co", "Co", "Co", "Co", "Co", "Co", "Co", "Co", "Co", "Co", "Co", "Co", "Co", "Co", "Co", "Co", "Co", "Ge", "Co", "Co", "Co", "Co", "Co", "Co", "Co", "Co", "Co", "Co", "Co", "Co", "Co", "Co", "Co", "Co", "Co", "Co", "Co", "Co", "Co", "Co", "Co", "Co", "Co", "Co", "Co", "Co", "Co", "Co", "Co", "Co", "Co", "Co", "Co", "Co", "Co", "Co", "Co", "Co", "Co", "Co", "Co", "Co", "Co", "Co", "Co", "Co", "Co"], "cell": [[7.453895, -2.484632, 0.0], [2.484632, 7.453895, 0.0], [0.041411, -0.082821, 18.012229]], "positions": [[7.613774, 2.331411, 14.565414], [2.503754, 2.348752, 14.563805], [2.618277, 4.726278, 14.504112], [5.039243, 2.37833, 14.409322], [7.594952, -0.079564, 14.59449], [8.814359, 3.577625, 16.2401], [3.829344, 3.551384, 16.276958], [6.307417, 1.09705, 16.241107], [1.30813, 1.092943, 16.307303], [1.360473, 3.592376, 16.353699], [2.536999, 7.374495, 0.023858], [7.502782, -0.074029, 0.018446], [7.512194, 2.427933, 0.02518], [2.556544, 2.387623, 0.018835], [2.573255, 4.916173, 0.01767], [1.283255, 1.153524, 1.770235], [1.314108, 3.662739, 1.697407], [8.780578, 3.655548, 1.812547], [3.793666, 3.63504, 1.780657], [6.257249, 1.191375, 1.810734], [2.450341, 2.399678, 3.475981], [2.573093, 4.806892, 3.522971], [2.510242, 7.409398, 3.644184], [7.534821, 0.003164, 3.455095], [7.583369, 2.414148, 3.483319], [2.692552, 5.847113, 12.473068], [7.063932, -0.69629, 12.479918], [6.614347, 2.932505, 12.550184], [8.657852, 1.268319, 12.644025], [3.251405, 2.322898, 12.434087], [6.920156, 1.115725, 10.812702], [1.421629, 2.096844, 10.77776], [8.395042, 3.060428, 10.803141], [2.898804, 4.065972, 10.754902], [7.421403, -2.3753, 10.701925], [8.633293, 1.344651, 9.015136], [3.1639, 2.320095, 9.01886], [2.690526, 5.805854, 9.01922], [7.138375, -0.61874, 9.017113], [6.681058, 2.846823, 9.014472], [2.905664, 4.067315, 7.268863], [4.931014, 2.593871, 7.346486], [6.920241, 1.110241, 7.225996], [1.42485, 2.104041, 7.253187], [8.40248, 3.060187, 7.235193], [7.080363, -0.711997, 5.552505], [6.601542, 2.909952, 5.512759], [8.656724, 1.298954, 5.393178], [3.253983, 2.302498, 5.583488], [2.719986, 5.871348, 5.560462], [2.648749, -0.151493, 14.552213], [7.45538, 4.785429, 14.570491], [5.193271, -0.264671, 14.473723], [2.470548, 7.360834, 14.385956], [5.097996, 4.830666, 14.603141], [3.88157, 1.104016, 16.251391], [6.31942, -1.415507, 16.28901], [3.792406, 6.048886, 16.261368], [6.292534, 3.548067, 16.298162], [6.347192, 6.048715, 16.3618], [5.02168, 2.396318, 0.016392], [5.01034, 4.895331, 0.020388], [2.544542, -0.057304, 0.018767], [7.518656, 4.8741, 0.02033], [5.059893, -0.060824, 0.023929], [6.251619, 3.641337, 1.775867], [6.283375, 6.150551, 1.694178], [3.808378, 1.17248, 1.807569], [6.278544, -1.334051, 1.783944], [3.776268, 6.158477, 1.805434], [7.417127, 4.884714, 3.476394], [5.058542, -0.162712, 3.524954], [4.993996, 2.439809, 3.643352], [5.046972, 4.973931, 3.455657], [2.615241, -0.069651, 3.483775], [5.202753, 0.907163, 12.468781], [4.587849, 4.259357, 12.482974], [1.609463, 0.44184, 12.51205], [3.707795, -1.21793, 12.620772], [8.225956, 4.804569, 12.445466], [4.42969, 6.079993, 10.823455], [6.393493, 4.589384, 10.779582], [3.429799, 0.574513, 10.809366], [5.386229, -0.899953, 10.757564], [4.939641, 2.597111, 10.694121], [3.662346, -1.140138, 9.020013], [8.131457, 4.806295, 9.016197], [5.176247, 0.836028, 9.018815], [4.653805, 4.352336, 9.019512], [1.711394, 0.360164, 9.019347], [5.389344, -0.901214, 7.268626], [7.416334, -2.375923, 7.345834], [4.435523, 6.079114, 7.22621], [6.39435, 4.589722, 7.25251], [3.431966, 0.575263, 7.236659], [4.596072, 4.256118, 5.552421], [1.631866, 0.425374, 5.512786], [3.685972, -1.184931, 5.393503], [8.223627, 4.788047, 5.582823], [5.203637, 0.902419, 5.561432]]}, "relaxed_by_dft_angstrom": {"symbols": ["Co", "Co", "Co", "Co", "Co", "Co", "Co", "Co", "Co", "Co", "Co", "Co", "Co", "Co", "Co", "Co", "Co", "Co", "Co", "Co", "Co", "Co", "Co", "Co", "Co", "Co", "Co", "Co", "Co", "Co", "Co", "Co", "Co", "Co", "Co", "Co", "Co", "Co", "Co", "Co", "Co", "Co", "Co", "Co", "Co", "Co", "Co", "Co", "Co", "Co", "Ge", "Co", "Co", "Co", "Co", "Co", "Co", "Co", "Co", "Co", "Co", "Co", "Co", "Co", "Co", "Co", "Co", "Co", "Co", "Co", "Co", "Co", "Co", "Co", "Co", "Co", "Co", "Co", "Co", "Co", "Co", "Co", "Co", "Co", "Co", "Co", "Co", "Co", "Co", "Co", "Co", "Co", "Co", "Co", "Co", "Co", "Co", "Co", "Co", "Co"], "cell": [[7.453895, -2.484632, 0.0], [2.484632, 7.453895, 0.0], [0.041411, -0.082821, 18.012229]], "positions": [[7.593162, 2.344976, 14.57555], [2.483974, 2.334505, 14.561854], [2.608091, 4.735969, 14.508488], [5.024636, 2.395267, 14.40786], [7.578986, -0.05667, 14.596724], [8.802892, 3.594053, 16.236378], [3.817234, 3.562604, 16.273438], [6.291278, 1.114844, 16.244301], [1.29436, 1.110245, 16.314499], [1.346452, 3.604677, 16.360208], [2.51989, 7.388736, 0.02809], [7.491269, -0.059771, 0.021632], [7.50075, 2.440088, 0.023677], [2.549489, 2.403802, 0.023293], [2.560232, 4.927932, 0.021048], [1.269063, 1.169648, 1.772382], [1.301087, 3.676603, 1.695418], [8.767974, 3.671533, 1.814808], [3.781126, 3.648293, 1.782639], [6.246015, 1.206864, 1.809954], [2.438076, 2.408239, 3.483698], [2.561162, 4.821411, 3.517219], [2.504138, 7.430744, 3.648403], [7.520773, 0.019219, 3.457061], [7.566999, 2.42537, 3.477441], [2.709841, 5.833129, 12.46469], [7.07036, -0.714026, 12.490844], [6.623294, 2.904393, 12.540096], [8.666974, 1.264146, 12.645329], [3.26196, 2.326617, 12.434624], [6.925513, 1.100012, 10.814853], [1.427661, 2.088828, 10.778645], [8.411845, 3.040239, 10.801698], [2.914291, 4.051, 10.752566], [7.429313, -2.390585, 10.692601], [8.646683, 1.325927, 9.013235], [3.177292, 2.309574, 9.016401], [2.699111, 5.792822, 9.015619], [7.150557, -0.629585, 9.016414], [6.693075, 2.830907, 9.013296], [2.917736, 4.051483, 7.2677], [4.941466, 2.577767, 7.345414], [6.932623, 1.093634, 7.221569], [1.437102, 2.090876, 7.252159], [8.415045, 3.045405, 7.232924], [7.092878, -0.722366, 5.550303], [6.614593, 2.891928, 5.521778], [8.673481, 1.286406, 5.38979], [3.263108, 2.290845, 5.58138], [2.726117, 5.856157, 5.565265], [2.630507, -0.143978, 14.560396], [7.453344, 4.803725, 14.560703], [5.15475, -0.237552, 14.49116], [2.498358, 7.371007, 14.390831], [5.097597, 4.852058, 14.606452], [3.861155, 1.115172, 16.254733], [6.307936, -1.402179, 16.289196], [3.782871, 6.060671, 16.266015], [6.281171, 3.563497, 16.296192], [6.333091, 6.061347, 16.369446], [5.008614, 2.415608, 0.019382], [5.001911, 4.903281, 0.023073], [2.530916, -0.048717, 0.027755], [7.511149, 4.888634, 0.021586], [5.047663, -0.04445, 0.02711], [6.239543, 3.657939, 1.775977], [6.270887, 6.162569, 1.692995], [3.794939, 1.18746, 1.810642], [6.265371, -1.320495, 1.782653], [3.765447, 6.173265, 1.80584], [7.410049, 4.895928, 3.484273], [5.044479, -0.145976, 3.517606], [4.987542, 2.46145, 3.648094], [5.03923, 4.987153, 3.458673], [2.59638, -0.060861, 3.477342], [5.197178, 0.888881, 12.460592], [4.612001, 4.257932, 12.479312], [1.636164, 0.423591, 12.497946], [3.725118, -1.227071, 12.622044], [8.2351, 4.779492, 12.442508], [4.444709, 6.065023, 10.810307], [6.409988, 4.573593, 10.775343], [3.445057, 0.568176, 10.801385], [5.399815, -0.917432, 10.754729], [4.949371, 2.585924, 10.684684], [3.677876, -1.157881, 9.01641], [8.146621, 4.79247, 9.016038], [5.186658, 0.823957, 9.015508], [4.666658, 4.340372, 9.014412], [1.723228, 0.347535, 9.016119], [5.402821, -0.917774, 7.267359], [7.425474, -2.391586, 7.346505], [4.447725, 6.064848, 7.223706], [6.405174, 4.575253, 7.251962], [3.445181, 0.561433, 7.236087], [4.606271, 4.248034, 5.550874], [1.646291, 0.407618, 5.523026], [3.703684, -1.198828, 5.391958], [8.231929, 4.775551, 5.582753], [5.208171, 0.88538, 5.566116]]}}, {"cell": "Σ5(100) twist boundary with one Ge", "site": "in place of one Co, 0.0 Å from site 5, 12 neighbours at 2.54–2.62 Å and the next at 3.44", "energy_from_the_grain_eV": -0.26, "dft_version": "0.2.0", "k_mesh": [4, 4, 2], "energy_eV": -512317.1825241486, "stress_GPa": [[1.6563, -0.0041, 0.0348], [-0.0041, 1.6626, -0.0759], [0.0348, -0.0759, 0.3178]], "total_site_moment_bohr_magnetons": 193.14, "start_made_by": "relaxation in the learned potential PET-OMat", "start_angstrom": {"symbols": ["Co", "Co", "Co", "Co", "Co", "Co", "Co", "Co", "Co", "Co", "Co", "Co", "Co", "Co", "Co", "Co", "Co", "Co", "Co", "Co", "Co", "Co", "Co", "Co", "Co", "Co", "Co", "Co", "Co", "Co", "Co", "Co", "Co", "Co", "Co", "Co", "Co", "Co", "Co", "Co", "Co", "Co", "Co", "Co", "Co", "Co", "Co", "Co", "Co", "Co", "Co", "Co", "Co", "Ge", "Co", "Co", "Co", "Co", "Co", "Co", "Co", "Co", "Co", "Co", "Co", "Co", "Co", "Co", "Co", "Co", "Co", "Co", "Co", "Co", "Co", "Co", "Co", "Co", "Co", "Co", "Co", "Co", "Co", "Co", "Co", "Co", "Co", "Co", "Co", "Co", "Co", "Co", "Co", "Co", "Co", "Co", "Co", "Co", "Co", "Co"], "cell": [[7.453895, -2.484632, 0.0], [2.484632, 7.453895, 0.0], [0.041411, -0.082821, 18.012229]], "positions": [[7.571464, 2.415026, 14.572369], [2.442209, 2.408058, 14.570969], [2.549478, 4.757002, 14.526297], [5.000216, 2.443352, 14.400349], [7.507132, 0.063941, 14.554579], [8.744662, 3.64898, 16.256929], [3.777627, 3.632667, 16.269551], [6.248268, 1.202343, 16.254783], [1.28491, 1.182543, 16.280651], [1.293829, 3.664848, 16.365381], [2.487493, 7.467624, 0.018752], [7.437066, 0.011409, 0.020155], [7.457725, 2.529347, 0.013709], [2.493104, 2.467142, 0.016245], [2.511889, 4.991226, 0.021696], [1.224375, 1.244883, 1.791712], [1.24829, 3.740613, 1.687586], [8.724284, 3.74971, 1.795079], [3.743992, 3.720647, 1.793748], [6.206856, 1.275651, 1.796414], [2.4036, 2.491847, 3.480849], [2.49507, 4.893706, 3.48404], [2.488219, 7.467407, 3.650117], [7.456927, 0.098378, 3.482265], [7.545944, 2.500947, 3.482568], [2.775616, 5.762197, 12.461908], [7.146775, -0.779912, 12.464119], [6.652016, 2.797305, 12.506449], [8.707199, 1.228444, 12.643911], [3.305837, 2.216144, 12.478271], [6.975556, 1.012066, 10.808541], [1.485582, 2.021952, 10.786773], [8.456555, 2.966177, 10.795337], [2.967137, 3.984208, 10.791992], [7.464332, -2.470777, 10.689655], [8.697353, 1.25614, 9.020199], [3.215553, 2.235402, 9.017992], [2.749081, 5.709999, 9.020769], [7.194661, -0.708325, 9.020133], [6.73145, 2.761638, 9.016393], [2.964114, 3.979152, 7.24748], [4.972561, 2.50121, 7.351068], [6.979356, 1.021813, 7.244699], [1.481275, 2.024255, 7.246644], [8.462862, 2.976404, 7.244461], [7.150475, -0.796974, 5.555455], [6.643295, 2.807247, 5.553025], [8.699262, 1.257456, 5.388186], [3.300606, 2.196772, 5.554795], [2.792597, 5.799451, 5.554627], [2.655356, -0.065731, 14.549594], [7.354688, 4.895434, 14.535797], [5.021783, -0.145289, 14.556104], [2.510483, 7.404574, 14.366523], [5.021154, 4.982291, 14.585237], [3.799394, 1.180941, 16.254674], [6.246282, -1.311006, 16.270101], [3.780497, 6.145617, 16.267184], [6.23129, 3.653236, 16.270141], [6.26256, 6.148974, 16.36618], [4.9736, 2.497929, 0.023413], [4.944656, 4.982885, 0.015141], [2.485781, 0.035202, 0.021517], [7.466503, 4.960749, 0.020493], [5.006654, 0.018705, 0.015168], [6.197672, 3.728759, 1.793265], [6.218418, 6.225128, 1.68759], [3.752249, 1.266011, 1.796986], [6.227404, -1.251723, 1.79212], [3.722595, 6.247876, 1.794783], [7.37214, 4.977546, 3.483078], [4.980329, -0.074284, 3.482516], [4.973091, 2.498725, 3.648862], [4.971476, 5.067062, 3.480336], [2.577365, 0.015458, 3.483761], [5.256382, 0.819198, 12.489486], [4.675425, 4.16686, 12.492542], [1.704892, 0.320438, 12.482964], [3.740133, -1.253686, 12.644438], [8.251016, 4.691533, 12.446276], [4.498414, 5.983881, 10.802544], [6.456798, 4.498491, 10.794401], [3.483206, 0.490492, 10.807852], [5.442137, -0.98733, 10.779406], [4.978602, 2.498105, 10.6921], [3.726794, -1.22789, 9.020444], [8.183008, 4.721322, 9.020633], [5.234069, 0.742943, 9.017314], [4.708466, 4.25891, 9.01749], [1.764933, 0.275823, 9.019987], [5.447632, -0.99022, 7.246833], [7.457623, -2.468264, 7.353838], [4.495378, 5.991472, 7.243992], [6.450771, 4.508246, 7.24756], [3.493061, 0.49272, 7.244904], [4.666552, 4.172681, 5.554257], [1.673433, 0.323327, 5.553397], [3.729456, -1.227459, 5.387902], [8.270429, 4.680759, 5.556277], [5.276406, 0.829622, 5.55397]]}, "relaxed_by_dft_angstrom": {"symbols": ["Co", "Co", "Co", "Co", "Co", "Co", "Co", "Co", "Co", "Co", "Co", "Co", "Co", "Co", "Co", "Co", "Co", "Co", "Co", "Co", "Co", "Co", "Co", "Co", "Co", "Co", "Co", "Co", "Co", "Co", "Co", "Co", "Co", "Co", "Co", "Co", "Co", "Co", "Co", "Co", "Co", "Co", "Co", "Co", "Co", "Co", "Co", "Co", "Co", "Co", "Co", "Co", "Co", "Ge", "Co", "Co", "Co", "Co", "Co", "Co", "Co", "Co", "Co", "Co", "Co", "Co", "Co", "Co", "Co", "Co", "Co", "Co", "Co", "Co", "Co", "Co", "Co", "Co", "Co", "Co", "Co", "Co", "Co", "Co", "Co", "Co", "Co", "Co", "Co", "Co", "Co", "Co", "Co", "Co", "Co", "Co", "Co", "Co", "Co", "Co"], "cell": [[7.453895, -2.484632, 0.0], [2.484632, 7.453895, 0.0], [0.041411, -0.082821, 18.012229]], "positions": [[7.570238, 2.406175, 14.575659], [2.441149, 2.426537, 14.571968], [2.558285, 4.799681, 14.533529], [4.99866, 2.440727, 14.397234], [7.490206, 0.035572, 14.558535], [8.745503, 3.650008, 16.265836], [3.778645, 3.640947, 16.264198], [6.244071, 1.198321, 16.253464], [1.280697, 1.185573, 16.281338], [1.291321, 3.665292, 16.364832], [2.486828, 7.470444, 0.031237], [7.436418, 0.014985, 0.0214], [7.454639, 2.526021, 0.018503], [2.492629, 2.474829, 0.019639], [2.509147, 4.99065, 0.024313], [1.221843, 1.249444, 1.793327], [1.246417, 3.742698, 1.689384], [8.724526, 3.751453, 1.794988], [3.741909, 3.723934, 1.793582], [6.205746, 1.277858, 1.795452], [2.406249, 2.496807, 3.480978], [2.494482, 4.900596, 3.483633], [2.48846, 7.469096, 3.653443], [7.453473, 0.098651, 3.483607], [7.541675, 2.503669, 3.481847], [2.761556, 5.763589, 12.452503], [7.168071, -0.783272, 12.457275], [6.658108, 2.807487, 12.50913], [8.709108, 1.229748, 12.647923], [3.301918, 2.199106, 12.480997], [6.980459, 1.015953, 10.805266], [1.488422, 2.016456, 10.783855], [8.457558, 2.969484, 10.792384], [2.96702, 3.975089, 10.788809], [7.464019, -2.471432, 10.671343], [8.699478, 1.253296, 9.018454], [3.219671, 2.234105, 9.017502], [2.749538, 5.705704, 9.017401], [7.197603, -0.710052, 9.016323], [6.73079, 2.75673, 9.016053], [2.965235, 3.973817, 7.245473], [4.973548, 2.49807, 7.345899], [6.981093, 1.020637, 7.243274], [1.483725, 2.020508, 7.244723], [8.463574, 2.974247, 7.243967], [7.155552, -0.796758, 5.557801], [6.648167, 2.802192, 5.555257], [8.700372, 1.255539, 5.386824], [3.297754, 2.193729, 5.555307], [2.789913, 5.793094, 5.557845], [2.622661, -0.046986, 14.55087], [7.386695, 4.88235, 14.544502], [5.010703, -0.145292, 14.558042], [2.509723, 7.39969, 14.373598], [5.031182, 4.985906, 14.586], [3.79259, 1.186406, 16.251564], [6.244875, -1.313731, 16.272792], [3.779945, 6.151012, 16.272918], [6.233456, 3.651687, 16.266958], [6.260773, 6.151297, 16.364302], [4.971717, 2.501234, 0.018528], [4.948144, 4.984687, 0.018837], [2.486568, 0.037475, 0.022968], [7.462163, 4.965016, 0.022392], [4.999393, 0.02211, 0.019433], [6.196644, 3.732448, 1.793485], [6.216326, 6.227696, 1.689477], [3.750689, 1.268486, 1.795524], [6.224649, -1.250395, 1.793431], [3.722558, 6.25251, 1.794906], [7.374927, 4.979607, 3.483267], [4.977611, -0.068077, 3.481744], [4.973168, 2.500045, 3.65319], [4.970509, 5.06753, 3.48113], [2.573121, 0.020794, 3.484061], [5.270928, 0.81245, 12.490151], [4.662272, 4.16963, 12.496771], [1.704419, 0.300963, 12.472009], [3.73826, -1.254183, 12.647885], [8.254454, 4.707718, 12.441646], [4.495478, 5.981105, 10.797818], [6.452126, 4.499399, 10.793844], [3.491683, 0.486157, 10.80177], [5.448142, -0.988807, 10.778326], [4.980231, 2.495412, 10.694887], [3.729093, -1.231558, 9.018606], [8.183087, 4.719785, 9.017448], [5.234516, 0.742039, 9.016793], [4.712411, 4.253355, 9.017019], [1.767166, 0.271766, 9.016074], [5.449853, -0.992916, 7.245399], [7.458177, -2.471491, 7.352166], [4.496061, 5.986903, 7.243226], [6.450228, 4.505191, 7.244991], [3.496999, 0.48912, 7.243707], [4.66863, 4.173418, 5.555009], [1.677952, 0.31515, 5.557837], [3.730902, -1.229227, 5.386837], [8.267812, 4.680777, 5.557852], [5.277032, 0.823083, 5.555542]]}}, {"cell": "Σ5(100) twist boundary with one Ge", "site": "in place of one Co, 0.0 Å from site 6, with like sites only 2.45 Å apart, 12 neighbours at 2.44–2.61 Å and the next at 3.46", "energy_from_the_grain_eV": 0.064, "dft_version": "0.2.0", "k_mesh": [4, 4, 2], "energy_eV": -512316.8527095364, "stress_GPa": [[1.5874, 0.0063, 0.0349], [0.0063, 1.6156, 0.0199], [0.0349, 0.0199, 0.0059]], "total_site_moment_bohr_magnetons": 193.22, "start_made_by": "relaxation in the learned potential PET-OMat", "start_angstrom": {"symbols": ["Co", "Co", "Co", "Co", "Co", "Co", "Co", "Co", "Co", "Co", "Co", "Co", "Co", "Co", "Co", "Co", "Co", "Co", "Co", "Co", "Co", "Co", "Co", "Co", "Co", "Co", "Co", "Co", "Co", "Co", "Co", "Co", "Co", "Co", "Co", "Co", "Co", "Co", "Co", "Co", "Co", "Co", "Co", "Co", "Co", "Co", "Co", "Co", "Co", "Co", "Co", "Co", "Co", "Co", "Co", "Co", "Co", "Co", "Co", "Co", "Co", "Co", "Co", "Co", "Co", "Co", "Co", "Ge", "Co", "Co", "Co", "Co", "Co", "Co", "Co", "Co", "Co", "Co", "Co", "Co", "Co", "Co", "Co", "Co", "Co", "Co", "Co", "Co", "Co", "Co", "Co", "Co", "Co", "Co", "Co", "Co", "Co", "Co", "Co", "Co"], "cell": [[7.453895, -2.484632, 0.0], [2.484632, 7.453895, 0.0], [0.041411, -0.082821, 18.012229]], "positions": [[7.578377, 2.423304, 14.553344], [2.433161, 2.407959, 14.556019], [2.543015, 4.80999, 14.535711], [4.997919, 2.439373, 14.39211], [7.502738, 0.022092, 14.566094], [8.763141, 3.669246, 16.232869], [3.776658, 3.644587, 16.248791], [6.248664, 1.19905, 16.237351], [1.257884, 1.167443, 16.252144], [1.294401, 3.667082, 16.353607], [2.481877, 7.470196, 0.010241], [7.434191, 0.009935, 0.005643], [7.453567, 2.521414, 0.008613], [2.474801, 2.499395, -0.020612], [2.513729, 5.000481, 0.014298], [1.183396, 1.257818, 1.793995], [1.238641, 3.746401, 1.679948], [8.720495, 3.749917, 1.790789], [3.740504, 3.766366, 1.798005], [6.247661, 1.270923, 1.78586], [2.371747, 2.525895, 3.516738], [2.490404, 4.911118, 3.48392], [2.490647, 7.474595, 3.65416], [7.446612, 0.104685, 3.487299], [7.546158, 2.49812, 3.481503], [2.785122, 5.78708, 12.481427], [7.14784, -0.806942, 12.4853], [6.648954, 2.808811, 12.499729], [8.709702, 1.227285, 12.650433], [3.306413, 2.198905, 12.473076], [6.981008, 1.016708, 10.80615], [1.482358, 2.014916, 10.792003], [8.462397, 2.968143, 10.802982], [2.964503, 3.972537, 10.787175], [7.464588, -2.473517, 10.689482], [8.697983, 1.253586, 9.024828], [3.214387, 2.233223, 9.024191], [2.74956, 5.706181, 9.025473], [7.196001, -0.710084, 9.024704], [6.736215, 2.757952, 9.023777], [2.962865, 3.974636, 7.252401], [4.975249, 2.499397, 7.358561], [6.984182, 1.020979, 7.247966], [1.481476, 2.019407, 7.250711], [8.465967, 2.977179, 7.250646], [7.152627, -0.797453, 5.558544], [6.649804, 2.806622, 5.558375], [8.702702, 1.256693, 5.387186], [3.300716, 2.189258, 5.567679], [2.791826, 5.795085, 5.562066], [2.606743, -0.064267, 14.55846], [7.404516, 4.896514, 14.551587], [5.024965, -0.154835, 14.542935], [2.515006, 7.407139, 14.386948], [5.019826, 4.989635, 14.566069], [3.791858, 1.18272, 16.235203], [6.256181, -1.327494, 16.255358], [3.761248, 6.172563, 16.243293], [6.23072, 3.648141, 16.255983], [6.257479, 6.14521, 16.351095], [4.994649, 2.522128, -0.023063], [4.947439, 4.979048, 0.007028], [2.454879, 0.017759, -0.018766], [7.464024, 4.953646, 0.009143], [5.018099, -0.0036, -0.023241], [6.191511, 3.739416, 1.786832], [6.214756, 6.187543, 1.691296], [3.764332, 1.279173, 1.769818], [6.231106, -1.25759, 1.785746], [3.723494, 6.250505, 1.795739], [7.366673, 4.958332, 3.48972], [5.012996, -0.12317, 3.527025], [5.005435, 2.519307, 3.696889], [4.963644, 5.08504, 3.497399], [2.582291, 0.036541, 3.509222], [5.270981, 0.81586, 12.484642], [4.660271, 4.163505, 12.485161], [1.682962, 0.322096, 12.499696], [3.740182, -1.256064, 12.650288], [8.275187, 4.684042, 12.470556], [4.496642, 5.985784, 10.805277], [6.450831, 4.499682, 10.79179], [3.494408, 0.484653, 10.801689], [5.449362, -0.995117, 10.787884], [4.979839, 2.494743, 10.690485], [3.729185, -1.231191, 9.02558], [8.183642, 4.718463, 9.025594], [5.235688, 0.73794, 9.023813], [4.710779, 4.257533, 9.024928], [1.765641, 0.273578, 9.024244], [5.450751, -0.992954, 7.253901], [7.457349, -2.470545, 7.359896], [4.49428, 5.986567, 7.254006], [6.452601, 4.505531, 7.25245], [3.49306, 0.486302, 7.252481], [4.665097, 4.170495, 5.567153], [1.669485, 0.310443, 5.564607], [3.728601, -1.231718, 5.400479], [8.272409, 4.684067, 5.563136], [5.276238, 0.828713, 5.570297]]}, "relaxed_by_dft_angstrom": {"symbols": ["Co", "Co", "Co", "Co", "Co", "Co", "Co", "Co", "Co", "Co", "Co", "Co", "Co", "Co", "Co", "Co", "Co", "Co", "Co", "Co", "Co", "Co", "Co", "Co", "Co", "Co", "Co", "Co", "Co", "Co", "Co", "Co", "Co", "Co", "Co", "Co", "Co", "Co", "Co", "Co", "Co", "Co", "Co", "Co", "Co", "Co", "Co", "Co", "Co", "Co", "Co", "Co", "Co", "Co", "Co", "Co", "Co", "Co", "Co", "Co", "Co", "Co", "Co", "Co", "Co", "Co", "Co", "Ge", "Co", "Co", "Co", "Co", "Co", "Co", "Co", "Co", "Co", "Co", "Co", "Co", "Co", "Co", "Co", "Co", "Co", "Co", "Co", "Co", "Co", "Co", "Co", "Co", "Co", "Co", "Co", "Co", "Co", "Co", "Co", "Co"], "cell": [[7.453895, -2.484632, 0.0], [2.484632, 7.453895, 0.0], [0.041411, -0.082821, 18.012229]], "positions": [[7.571857, 2.421601, 14.559408], [2.440245, 2.413835, 14.554776], [2.539011, 4.826247, 14.539791], [4.998725, 2.436872, 14.386892], [7.503113, 0.017969, 14.567305], [8.760298, 3.668495, 16.235836], [3.773486, 3.650879, 16.245386], [6.250042, 1.197516, 16.23814], [1.253394, 1.172918, 16.246557], [1.292836, 3.66525, 16.352452], [2.47903, 7.476121, 0.006242], [7.433742, 0.011452, -0.002615], [7.452591, 2.519228, 0.003021], [2.478819, 2.500547, -0.016552], [2.512509, 5.003891, 0.012271], [1.18749, 1.263767, 1.794444], [1.235712, 3.747982, 1.682239], [8.71873, 3.753771, 1.784782], [3.739858, 3.769091, 1.799389], [6.237053, 1.277766, 1.787086], [2.378417, 2.535062, 3.504989], [2.488031, 4.928173, 3.477883], [2.488145, 7.474117, 3.661073], [7.440881, 0.10387, 3.487367], [7.545942, 2.497607, 3.475901], [2.786359, 5.783055, 12.478295], [7.152102, -0.802118, 12.483442], [6.657935, 2.800764, 12.497092], [8.708936, 1.2323, 12.652838], [3.305153, 2.200481, 12.469103], [6.98206, 1.014699, 10.803807], [1.48436, 2.014403, 10.793586], [8.464394, 2.968147, 10.800197], [2.967289, 3.971113, 10.788454], [7.465907, -2.475416, 10.691861], [8.701224, 1.249607, 9.02555], [3.218035, 2.231551, 9.02516], [2.750318, 5.70335, 9.025327], [7.200117, -0.715293, 9.025892], [6.735178, 2.752193, 9.023636], [2.967067, 3.968824, 7.25441], [4.973514, 2.493413, 7.352176], [6.987087, 1.016546, 7.253099], [1.485461, 2.01477, 7.252052], [8.46765, 2.972282, 7.252249], [7.163184, -0.792169, 5.565296], [6.663289, 2.794268, 5.56269], [8.70601, 1.259293, 5.389419], [3.289264, 2.178581, 5.564364], [2.78413, 5.779685, 5.570204], [2.600191, -0.062117, 14.559341], [7.403425, 4.891854, 14.552494], [5.025063, -0.148513, 14.542211], [2.51039, 7.407568, 14.38401], [5.012822, 4.987153, 14.567249], [3.789318, 1.183852, 16.234951], [6.254398, -1.3255, 16.249909], [3.762453, 6.17544, 16.244462], [6.225175, 3.648238, 16.254713], [6.254189, 6.141551, 16.345792], [4.992739, 2.522823, -0.026343], [4.950423, 4.981931, -0.000755], [2.455382, 0.024296, -0.019551], [7.461558, 4.958285, 0.004864], [5.00666, 0.002896, -0.024039], [6.19172, 3.744915, 1.782818], [6.216301, 6.204512, 1.690765], [3.76372, 1.285575, 1.763637], [6.228629, -1.258212, 1.788301], [3.723593, 6.255671, 1.791334], [7.365285, 4.949053, 3.493472], [5.000925, -0.112884, 3.52567], [5.000583, 2.516139, 3.702311], [4.960657, 5.10071, 3.499386], [2.580816, 0.071246, 3.51941], [5.268689, 0.81236, 12.47954], [4.667143, 4.164658, 12.482365], [1.687803, 0.318228, 12.496786], [3.738286, -1.254323, 12.651144], [8.274313, 4.686951, 12.468497], [4.497925, 5.983322, 10.803224], [6.453267, 4.496827, 10.79349], [3.494868, 0.483822, 10.799292], [5.450923, -0.996217, 10.787334], [4.982316, 2.49274, 10.691382], [3.731947, -1.236224, 9.025471], [8.186096, 4.715958, 9.027533], [5.235862, 0.736505, 9.024376], [4.714637, 4.251163, 9.025972], [1.765534, 0.268232, 9.025308], [5.457098, -0.997339, 7.258868], [7.458816, -2.475415, 7.362248], [4.494576, 5.977053, 7.258578], [6.454691, 4.499324, 7.254322], [3.494508, 0.481452, 7.257751], [4.671805, 4.167734, 5.565458], [1.673199, 0.287313, 5.578279], [3.730747, -1.23844, 5.404679], [8.272408, 4.687309, 5.568825], [5.274323, 0.817955, 5.579662]]}}], "run_times": ["r²SCAN equation of state in the DFT code (1 atoms): 20 s on 16 vCPUs (Intel Xeon).", "vibrations with the learned potential PET-OMat (108 atoms): 93 s on 16 vCPUs (AMD EPYC).", "search for sites, and vibrations, with the learned potential PET-OMat, 4 runs (88 to 108 atoms): 116 to 229 s each on 16 vCPUs (AMD EPYC, Intel Xeon).", "r²SCAN relaxation, 2 runs (108 atoms): 507 to 795 s each on 16 vCPUs (AMD EPYC).", "search for the boundary's structure with the learned potential PET-OMat, 3 runs (88 to 100 atoms): 51 to 63 s each on 16 vCPUs (AMD EPYC).", "r²SCAN relaxation, 13 runs (88 to 100 atoms): 666 to 5,070 s each on 60 vCPUs (AMD EPYC, Intel Xeon)."]}